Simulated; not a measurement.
{"material": "Ca in Mo at 550 K", "family": "solutes at the grain boundaries of liners, plugs and other chip metals", "design": {"metal": "Mo", "solute": "Ca", "kelvin": 550}, "subject": "A solute's segregation to high-angle grain boundaries of a metal", "method": "The DFT code: r²SCAN with PAW at 420 eV and Gaussian smearing of 0.2 eV, extrapolated to none, with spin where the host is Co, and a starting spin on solutes that may keep one. One solute lies in a crystal of 96 to 128 atoms, or at one of three high-angle boundaries in a periodic bicrystal of 80 to 112. The learned potential PET-OMat (or PET-MAD, for Ti, and for O and F in Co, Mo and W) picks up to four sites at each, and DFT relaxes them. The boundaries' widths, the harmonic vibrations and the thermal expansion come from such a potential. White and Coghlan's isotherm combines the sites. Each energy is corrected, from DFT's stress, for the strain that the cell would release if the grain could swell or the boundary widen. The boundary's stiffness is the potential's.", "check_against_measurements": {"summary": "No usable free energy of one solute was found measured in any of these metals, so the checks are on others. On fourteen pairs in Cu, Ni, Al, Pt and Nb, the change between two solutes was 0.28 eV off, against 0.46 for predicting no change, and on ten in Fe it was 0.55 against 0.35, mostly since P and S were 1.1 and 0.7 eV too strong, with nearly every large change in the right direction. The measured values were about 0.6 of ours, so the error grows with the strength. Four pairs in hcp metals were checked, which is too few for a verdict. Ca and Y in Mg (−0.37 and −0.25 eV) were near the −0.32 and −0.27 that we derived from single boundaries' profiles (Mouhib 2024, whose own value from the peak is about −0.16, and Robson 2016). Co and Cr in Zr were too strong by 1.2 and 0.5 eV, against tracer diffusion's −0.07 and 0 (Corvalán Moya 2007), and the cause is unchecked. In an as-grown Ru film, which needn't be at equilibrium, one impurity that segregates in our calculation wasn't enriched at the boundaries (Wang and co-workers). Nothing checks the deepest site or the added volume, and the clean boundaries' energies, which the reports print, failed a check against hot metals, by threefold in W and Mo.", "properties": {"free energy of segregation to the boundaries": {"bar": "unchecked", "least_change_taken_as_resolved": "0.7 eV"}}, "failed": {"a clean boundary's energy": "an error in a change of 0.60 in the logarithm, against a bar of 0.30 and 0.50 for predicting no change"}}, "limits": "Three ordered boundaries stand for a polycrystal's. The sites fill independently, so solutes neither attract nor repel one another, beyond their own images 5 to 10 Å away. Whether the solute would dissolve or precipitate isn't tested. A site is set aside if the boundary rebuilds around it and stays so without the solute. In the small cell one grain can slide about 1 Å towards a solute. Such sites are kept, and their number is rough. A solute with no preference comes out near −0.05 eV, since the sites that are counted can make several monolayers. The boundaries in Ti, hcp Co and Au include twins or other boundaries of low energy, since some that are more general rebuild in the potential. r²SCAN in the DFT code gives hcp Co a fault of −75 mJ/m², against a measured 27 (Korner 1983), and magnetises Pd, which is held nonmagnetic here. The causes are unchecked. A solute with spin starts from one state in each cell, and no lower one is sought. In test cells of non-magnetic metals, of which only Cu's had a grain boundary, other starts lowered none by more than 0.13 eV, except Co in Au (0.7 eV). At the twist boundaries of Ti and hcp Co, the k-mesh lacks some of the cell's symmetry along its long axis, which the DFT code may warn of. The effect wasn't measured.", "values": [{"property": "volume that one dissolved atom adds", "value": 5.924, "unit": "Å³"}, {"property": "free energy of segregation to the boundaries", "value": -1.475, "unit": "eV"}, {"property": "segregation energy at the deepest site that was calculated", "value": -1.8, "unit": "eV"}], "free_energy_of_segregation_eV_by_kelvin": {"400": -1.473, "500": -1.472, "600": -1.48, "700": -1.49, "800": -1.5, "900": -1.508}, "report": "Mo is bcc here, with a = 3.151 Å and a bulk modulus of 271 GPa.\nIn the grain, Ca (in place of one Mo, 14 neighbours at 2.81–3.17 Å and the next at 4.47) changes the volume by +5.92 Å³, or +38% of one Mo atom's. The learned potential PET-OMat relaxed that cell, and r²SCAN relaxed it further.\nThe energy to move one Ca from the grain to each site, without vibrations, so that a negative one attracts it. The learned potential PET-OMat picked and first relaxed these sites, and r²SCAN in the DFT code relaxed them further wherever its forces asked for that. A site's number names a place in that clean boundary, and is the same for every solute in this metal. Its count can take in other sites that are nearly alike.\n  Σ3(111) tilt, clean 2.05 J/m² at 0 K:\n    -1.45 eV, counted as 5.8 sites/nm² (in place of one Mo, 0.0 Å from site 3, 14 neighbours at 2.91–3.32 Å and the next at 4.46)\n    -1.28 eV, counted as 11.6 sites/nm² (in place of one Mo, 0.5 Å from site 2, 3 neighbours at 2.76–2.77 Å and the next at 3.00)\n  Σ5(310) tilt, clean 1.83 J/m² at 0 K:\n    -1.00 eV, counted as 6.4 sites/nm² (in place of one Mo, 0.1 Å from site 1, 14 neighbours at 2.73–3.37 Å and the next at 4.06)\n    -0.63 eV, counted as 12.7 sites/nm² (in place of one Mo, 0.2 Å from site 2, with like sites only 2.54 Å apart, 13 neighbours at 2.57–3.29 Å and the next at 3.69)\n    -0.27 eV, counted as 12.7 sites/nm² (in place of one Mo, 0.2 Å from site 3, 13 neighbours at 2.69–3.34 Å and the next at 3.74)\n  Σ5(210) tilt, clean 2.24 J/m² at 0 K:\n    -1.80 eV, counted as 4.5 sites/nm² (in place of one Mo, 0.3 Å from site 2, 16 neighbours at 2.94–3.56 Å and the next at 4.55)\n    -1.57 eV, counted as 4.5 sites/nm² (in place of one Mo, 0.2 Å from site 3, 12 neighbours at 2.58–3.39 Å and the next at 3.65)\n    -1.44 eV, counted as 4.5 sites/nm² (in place of one Mo, 0.2 Å from site 4, 12 neighbours at 2.57–3.40 Å and the next at 3.71)\nTo the three boundaries together, at 550 K and a quarter of a monolayer, the free energy of segregation is -1.48 eV. It would be -1.45 without the vibrations and thermal expansion, which are the learned potential's, on the structures that it relaxed.", "cells": [{"cell": "clean grain", "k_mesh": [6, 6, 6], "energy_eV": -635852.1504372944, "stress_GPa": [[0.0661, 0.0, -0.0], [0.0, 0.0661, 0.0], [-0.0, 0.0, 0.0661]], "total_site_moment_bohr_magnetons": 0.0, "start_made_by": "the ideal lattice", "start_angstrom": {"symbols": ["Mo", "Mo", "Mo", "Mo", "Mo", "Mo", "Mo", "Mo", "Mo", "Mo", "Mo", "Mo", "Mo", "Mo", "Mo", "Mo", "Mo", "Mo", "Mo", "Mo", "Mo", "Mo", "Mo", "Mo", "Mo", "Mo", "Mo", "Mo", "Mo", "Mo", "Mo", "Mo", "Mo", "Mo", "Mo", "Mo", "Mo", "Mo", "Mo", "Mo", "Mo", "Mo", "Mo", "Mo", "Mo", "Mo", "Mo", "Mo", "Mo", "Mo", "Mo", "Mo", "Mo", "Mo", "Mo", "Mo", "Mo", "Mo", "Mo", "Mo", "Mo", "Mo", "Mo", "Mo", "Mo", "Mo", "Mo", "Mo", "Mo", "Mo", "Mo", "Mo", "Mo", "Mo", "Mo", "Mo", "Mo", "Mo", "Mo", "Mo", "Mo", "Mo", "Mo", "Mo", "Mo", "Mo", "Mo", "Mo", "Mo", "Mo", "Mo", "Mo", "Mo", "Mo", "Mo", "Mo", "Mo", "Mo", "Mo", "Mo", "Mo", "Mo", "Mo", "Mo", "Mo", "Mo", "Mo", "Mo", "Mo", "Mo", "Mo", "Mo", "Mo", "Mo", "Mo", "Mo", "Mo", "Mo", "Mo", "Mo", "Mo", "Mo", "Mo", "Mo", "Mo", "Mo", "Mo", "Mo"], "cell": [[12.6044, 0.0, 0.0], [0.0, 12.6044, 0.0], [0.0, 0.0, 12.6044]], "positions": [[0.0, 0.0, 0.0], [1.57555, 1.57555, 1.57555], [0.0, 0.0, 3.1511], [1.57555, 1.57555, 4.72665], [0.0, 0.0, 6.3022], [1.57555, 1.57555, 7.87775], [0.0, 0.0, 9.4533], [1.57555, 1.57555, 11.02885], [0.0, 3.1511, 0.0], [1.57555, 4.72665, 1.57555], [0.0, 3.1511, 3.1511], [1.57555, 4.72665, 4.72665], [0.0, 3.1511, 6.3022], [1.57555, 4.72665, 7.87775], [0.0, 3.1511, 9.4533], [1.57555, 4.72665, 11.02885], [0.0, 6.3022, 0.0], [1.57555, 7.87775, 1.57555], [0.0, 6.3022, 3.1511], [1.57555, 7.87775, 4.72665], [0.0, 6.3022, 6.3022], [1.57555, 7.87775, 7.87775], [0.0, 6.3022, 9.4533], [1.57555, 7.87775, 11.02885], [0.0, 9.4533, 0.0], [1.57555, 11.02885, 1.57555], [0.0, 9.4533, 3.1511], [1.57555, 11.02885, 4.72665], [0.0, 9.4533, 6.3022], [1.57555, 11.02885, 7.87775], [0.0, 9.4533, 9.4533], [1.57555, 11.02885, 11.02885], [3.1511, 0.0, 0.0], [4.72665, 1.57555, 1.57555], [3.1511, 0.0, 3.1511], [4.72665, 1.57555, 4.72665], [3.1511, 0.0, 6.3022], [4.72665, 1.57555, 7.87775], [3.1511, 0.0, 9.4533], [4.72665, 1.57555, 11.02885], [3.1511, 3.1511, 0.0], [4.72665, 4.72665, 1.57555], [3.1511, 3.1511, 3.1511], [4.72665, 4.72665, 4.72665], [3.1511, 3.1511, 6.3022], [4.72665, 4.72665, 7.87775], [3.1511, 3.1511, 9.4533], [4.72665, 4.72665, 11.02885], [3.1511, 6.3022, 0.0], [4.72665, 7.87775, 1.57555], [3.1511, 6.3022, 3.1511], [4.72665, 7.87775, 4.72665], [3.1511, 6.3022, 6.3022], [4.72665, 7.87775, 7.87775], [3.1511, 6.3022, 9.4533], [4.72665, 7.87775, 11.02885], [3.1511, 9.4533, 0.0], [4.72665, 11.02885, 1.57555], [3.1511, 9.4533, 3.1511], [4.72665, 11.02885, 4.72665], [3.1511, 9.4533, 6.3022], [4.72665, 11.02885, 7.87775], [3.1511, 9.4533, 9.4533], [4.72665, 11.02885, 11.02885], [6.3022, 0.0, 0.0], [7.87775, 1.57555, 1.57555], [6.3022, 0.0, 3.1511], [7.87775, 1.57555, 4.72665], [6.3022, 0.0, 6.3022], [7.87775, 1.57555, 7.87775], [6.3022, 0.0, 9.4533], [7.87775, 1.57555, 11.02885], [6.3022, 3.1511, 0.0], [7.87775, 4.72665, 1.57555], [6.3022, 3.1511, 3.1511], [7.87775, 4.72665, 4.72665], [6.3022, 3.1511, 6.3022], [7.87775, 4.72665, 7.87775], [6.3022, 3.1511, 9.4533], [7.87775, 4.72665, 11.02885], [6.3022, 6.3022, 0.0], [7.87775, 7.87775, 1.57555], [6.3022, 6.3022, 3.1511], [7.87775, 7.87775, 4.72665], [6.3022, 6.3022, 6.3022], [7.87775, 7.87775, 7.87775], [6.3022, 6.3022, 9.4533], [7.87775, 7.87775, 11.02885], [6.3022, 9.4533, 0.0], [7.87775, 11.02885, 1.57555], [6.3022, 9.4533, 3.1511], [7.87775, 11.02885, 4.72665], [6.3022, 9.4533, 6.3022], [7.87775, 11.02885, 7.87775], [6.3022, 9.4533, 9.4533], [7.87775, 11.02885, 11.02885], [9.4533, 0.0, 0.0], [11.02885, 1.57555, 1.57555], [9.4533, 0.0, 3.1511], [11.02885, 1.57555, 4.72665], [9.4533, 0.0, 6.3022], [11.02885, 1.57555, 7.87775], [9.4533, 0.0, 9.4533], [11.02885, 1.57555, 11.02885], [9.4533, 3.1511, 0.0], [11.02885, 4.72665, 1.57555], [9.4533, 3.1511, 3.1511], [11.02885, 4.72665, 4.72665], [9.4533, 3.1511, 6.3022], [11.02885, 4.72665, 7.87775], [9.4533, 3.1511, 9.4533], [11.02885, 4.72665, 11.02885], [9.4533, 6.3022, 0.0], [11.02885, 7.87775, 1.57555], [9.4533, 6.3022, 3.1511], [11.02885, 7.87775, 4.72665], [9.4533, 6.3022, 6.3022], [11.02885, 7.87775, 7.87775], [9.4533, 6.3022, 9.4533], [11.02885, 7.87775, 11.02885], [9.4533, 9.4533, 0.0], [11.02885, 11.02885, 1.57555], [9.4533, 9.4533, 3.1511], [11.02885, 11.02885, 4.72665], [9.4533, 9.4533, 6.3022], [11.02885, 11.02885, 7.87775], [9.4533, 9.4533, 9.4533], [11.02885, 11.02885, 11.02885]]}, "relaxed_by_dft_angstrom": {"symbols": ["Mo", "Mo", "Mo", "Mo", "Mo", "Mo", "Mo", "Mo", "Mo", "Mo", "Mo", "Mo", "Mo", "Mo", "Mo", "Mo", "Mo", "Mo", "Mo", "Mo", "Mo", "Mo", "Mo", "Mo", "Mo", "Mo", "Mo", "Mo", "Mo", "Mo", "Mo", "Mo", "Mo", "Mo", "Mo", "Mo", "Mo", "Mo", "Mo", "Mo", "Mo", "Mo", "Mo", "Mo", "Mo", "Mo", "Mo", "Mo", "Mo", "Mo", "Mo", "Mo", "Mo", "Mo", "Mo", "Mo", "Mo", "Mo", "Mo", "Mo", "Mo", "Mo", "Mo", "Mo", "Mo", "Mo", "Mo", "Mo", "Mo", "Mo", "Mo", "Mo", "Mo", "Mo", "Mo", "Mo", "Mo", "Mo", "Mo", "Mo", "Mo", "Mo", "Mo", "Mo", "Mo", "Mo", "Mo", "Mo", "Mo", "Mo", "Mo", "Mo", "Mo", "Mo", "Mo", "Mo", "Mo", "Mo", "Mo", "Mo", "Mo", "Mo", "Mo", "Mo", "Mo", "Mo", "Mo", "Mo", "Mo", "Mo", "Mo", "Mo", "Mo", "Mo", "Mo", "Mo", "Mo", "Mo", "Mo", "Mo", "Mo", "Mo", "Mo", "Mo", "Mo", "Mo", "Mo", "Mo"], "cell": [[12.6044, 0.0, 0.0], [0.0, 12.6044, 0.0], [0.0, 0.0, 12.6044]], "positions": [[0.0, 0.0, 0.0], [1.57555, 1.57555, 1.57555], [0.0, 0.0, 3.1511], [1.57555, 1.57555, 4.72665], [0.0, 0.0, 6.3022], [1.57555, 1.57555, 7.87775], [0.0, 0.0, 9.4533], [1.57555, 1.57555, 11.02885], [0.0, 3.1511, 0.0], [1.57555, 4.72665, 1.57555], [0.0, 3.1511, 3.1511], [1.57555, 4.72665, 4.72665], [0.0, 3.1511, 6.3022], [1.57555, 4.72665, 7.87775], [0.0, 3.1511, 9.4533], [1.57555, 4.72665, 11.02885], [0.0, 6.3022, 0.0], [1.57555, 7.87775, 1.57555], [0.0, 6.3022, 3.1511], [1.57555, 7.87775, 4.72665], [0.0, 6.3022, 6.3022], [1.57555, 7.87775, 7.87775], [0.0, 6.3022, 9.4533], [1.57555, 7.87775, 11.02885], [0.0, 9.4533, 0.0], [1.57555, 11.02885, 1.57555], [0.0, 9.4533, 3.1511], [1.57555, 11.02885, 4.72665], [0.0, 9.4533, 6.3022], [1.57555, 11.02885, 7.87775], [0.0, 9.4533, 9.4533], [1.57555, 11.02885, 11.02885], [3.1511, 0.0, 0.0], [4.72665, 1.57555, 1.57555], [3.1511, 0.0, 3.1511], [4.72665, 1.57555, 4.72665], [3.1511, 0.0, 6.3022], [4.72665, 1.57555, 7.87775], [3.1511, 0.0, 9.4533], [4.72665, 1.57555, 11.02885], [3.1511, 3.1511, 0.0], [4.72665, 4.72665, 1.57555], [3.1511, 3.1511, 3.1511], [4.72665, 4.72665, 4.72665], [3.1511, 3.1511, 6.3022], [4.72665, 4.72665, 7.87775], [3.1511, 3.1511, 9.4533], [4.72665, 4.72665, 11.02885], [3.1511, 6.3022, 0.0], [4.72665, 7.87775, 1.57555], [3.1511, 6.3022, 3.1511], [4.72665, 7.87775, 4.72665], [3.1511, 6.3022, 6.3022], [4.72665, 7.87775, 7.87775], [3.1511, 6.3022, 9.4533], [4.72665, 7.87775, 11.02885], [3.1511, 9.4533, 0.0], [4.72665, 11.02885, 1.57555], [3.1511, 9.4533, 3.1511], [4.72665, 11.02885, 4.72665], [3.1511, 9.4533, 6.3022], [4.72665, 11.02885, 7.87775], [3.1511, 9.4533, 9.4533], [4.72665, 11.02885, 11.02885], [6.3022, 0.0, 0.0], [7.87775, 1.57555, 1.57555], [6.3022, 0.0, 3.1511], [7.87775, 1.57555, 4.72665], [6.3022, 0.0, 6.3022], [7.87775, 1.57555, 7.87775], [6.3022, 0.0, 9.4533], [7.87775, 1.57555, 11.02885], [6.3022, 3.1511, 0.0], [7.87775, 4.72665, 1.57555], [6.3022, 3.1511, 3.1511], [7.87775, 4.72665, 4.72665], [6.3022, 3.1511, 6.3022], [7.87775, 4.72665, 7.87775], [6.3022, 3.1511, 9.4533], [7.87775, 4.72665, 11.02885], [6.3022, 6.3022, 0.0], [7.87775, 7.87775, 1.57555], [6.3022, 6.3022, 3.1511], [7.87775, 7.87775, 4.72665], [6.3022, 6.3022, 6.3022], [7.87775, 7.87775, 7.87775], [6.3022, 6.3022, 9.4533], [7.87775, 7.87775, 11.02885], [6.3022, 9.4533, 0.0], [7.87775, 11.02885, 1.57555], [6.3022, 9.4533, 3.1511], [7.87775, 11.02885, 4.72665], [6.3022, 9.4533, 6.3022], [7.87775, 11.02885, 7.87775], [6.3022, 9.4533, 9.4533], [7.87775, 11.02885, 11.02885], [9.4533, 0.0, 0.0], [11.02885, 1.57555, 1.57555], [9.4533, 0.0, 3.1511], [11.02885, 1.57555, 4.72665], [9.4533, 0.0, 6.3022], [11.02885, 1.57555, 7.87775], [9.4533, 0.0, 9.4533], [11.02885, 1.57555, 11.02885], [9.4533, 3.1511, 0.0], [11.02885, 4.72665, 1.57555], [9.4533, 3.1511, 3.1511], [11.02885, 4.72665, 4.72665], [9.4533, 3.1511, 6.3022], [11.02885, 4.72665, 7.87775], [9.4533, 3.1511, 9.4533], [11.02885, 4.72665, 11.02885], [9.4533, 6.3022, 0.0], [11.02885, 7.87775, 1.57555], [9.4533, 6.3022, 3.1511], [11.02885, 7.87775, 4.72665], [9.4533, 6.3022, 6.3022], [11.02885, 7.87775, 7.87775], [9.4533, 6.3022, 9.4533], [11.02885, 7.87775, 11.02885], [9.4533, 9.4533, 0.0], [11.02885, 11.02885, 1.57555], [9.4533, 9.4533, 3.1511], [11.02885, 11.02885, 4.72665], [9.4533, 9.4533, 6.3022], [11.02885, 11.02885, 7.87775], [9.4533, 9.4533, 9.4533], [11.02885, 11.02885, 11.02885]]}}, {"cell": "grain with one Ca", "site": "in place of one Mo, 14 neighbours at 2.81–3.17 Å and the next at 4.47", "energy_from_the_grain_eV": 0.0, "k_mesh": [6, 6, 6], "energy_eV": -632703.3860106082, "stress_GPa": [[-0.735, -0.0, -0.0], [-0.0, -0.735, -0.0], [-0.0, -0.0, -0.735]], "total_site_moment_bohr_magnetons": 0.0, "start_made_by": "relaxation in the learned potential PET-OMat", "start_angstrom": {"symbols": ["Ca", "Mo", "Mo", "Mo", "Mo", "Mo", "Mo", "Mo", "Mo", "Mo", "Mo", "Mo", "Mo", "Mo", "Mo", "Mo", "Mo", "Mo", "Mo", "Mo", "Mo", "Mo", "Mo", "Mo", "Mo", "Mo", "Mo", "Mo", "Mo", "Mo", "Mo", "Mo", "Mo", "Mo", "Mo", "Mo", "Mo", "Mo", "Mo", "Mo", "Mo", "Mo", "Mo", "Mo", "Mo", "Mo", "Mo", "Mo", "Mo", "Mo", "Mo", "Mo", "Mo", "Mo", "Mo", "Mo", "Mo", "Mo", "Mo", "Mo", "Mo", "Mo", "Mo", "Mo", "Mo", "Mo", "Mo", "Mo", "Mo", "Mo", "Mo", "Mo", "Mo", "Mo", "Mo", "Mo", "Mo", "Mo", "Mo", "Mo", "Mo", "Mo", "Mo", "Mo", "Mo", "Mo", "Mo", "Mo", "Mo", "Mo", "Mo", "Mo", "Mo", "Mo", "Mo", "Mo", "Mo", "Mo", "Mo", "Mo", "Mo", "Mo", "Mo", "Mo", "Mo", "Mo", "Mo", "Mo", "Mo", "Mo", "Mo", "Mo", "Mo", "Mo", "Mo", "Mo", "Mo", "Mo", "Mo", "Mo", "Mo", "Mo", "Mo", "Mo", "Mo", "Mo", "Mo", "Mo"], "cell": [[12.6044, 0.0, 0.0], [0.0, 12.6044, 0.0], [0.0, 0.0, 12.6044]], "positions": [[0.000457, 0.001355, 0.004553], [1.624702, 1.625601, 1.628798], [0.000457, 0.001355, 3.176357], [1.576898, 1.577796, 4.745066], [0.000457, 0.001355, 6.306753], [1.576898, 1.577796, 7.868439], [0.000457, 0.001355, 9.437149], [1.624702, 1.625601, 10.984708], [0.000457, 3.173159, 0.004553], [1.576898, 4.741869, 1.580994], [0.000457, 3.160145, 3.163342], [1.576562, 4.728597, 4.731795], [0.000457, 3.15348, 6.306753], [1.576562, 4.728597, 7.881711], [0.000457, 3.160145, 9.450163], [1.576898, 4.741869, 11.032512], [0.000457, 6.303555, 0.004553], [1.576898, 7.865242, 1.580994], [0.000457, 6.303555, 3.156677], [1.576562, 7.878514, 4.731795], [0.000457, 6.303555, 6.306753], [1.576562, 7.878514, 7.881711], [0.000457, 6.303555, 9.456829], [1.576898, 7.865242, 11.032512], [0.000457, 9.433952, 0.004553], [1.624702, 10.98151, 1.628798], [0.000457, 9.446966, 3.163342], [1.576898, 11.029315, 4.745066], [0.000457, 9.453631, 6.306753], [1.576898, 11.029315, 7.868439], [0.000457, 9.446966, 9.450163], [1.624702, 10.98151, 10.984708], [3.172261, 0.001355, 0.004553], [4.740971, 1.577796, 1.580994], [3.159247, 0.001355, 3.163342], [4.727699, 1.57746, 4.731795], [3.152581, 0.001355, 6.306753], [4.727699, 1.57746, 7.881711], [3.159247, 0.001355, 9.450163], [4.740971, 1.577796, 11.032512], [3.159247, 3.160145, 0.004553], [4.727699, 4.728597, 1.580657], [3.147558, 3.148456, 3.151653], [4.729574, 4.730472, 4.73367], [3.153263, 3.154162, 6.306753], [4.729574, 4.730472, 7.879836], [3.147558, 3.148456, 9.461852], [4.727699, 4.728597, 11.032848], [3.152581, 6.303555, 0.004553], [4.727699, 7.878514, 1.580657], [3.153263, 6.303555, 3.157359], [4.729574, 7.876639, 4.73367], [3.153387, 6.303555, 6.306753], [4.729574, 7.876639, 7.879836], [3.153263, 6.303555, 9.456147], [4.727699, 7.878514, 11.032848], [3.159247, 9.446966, 0.004553], [4.740971, 11.029315, 1.580994], [3.147558, 9.458655, 3.151653], [4.727699, 11.029651, 4.731795], [3.153263, 9.452949, 6.306753], [4.727699, 11.029651, 7.881711], [3.147558, 9.458655, 9.461852], [4.740971, 11.029315, 11.032512], [6.302657, 0.001355, 0.004553], [7.864344, 1.577796, 1.580994], [6.302657, 0.001355, 3.156677], [7.877615, 1.57746, 4.731795], [6.302657, 0.001355, 6.306753], [7.877615, 1.57746, 7.881711], [6.302657, 0.001355, 9.456829], [7.864344, 1.577796, 11.032512], [6.302657, 3.15348, 0.004553], [7.877615, 4.728597, 1.580657], [6.302657, 3.154162, 3.157359], [7.87574, 4.730472, 4.73367], [6.302657, 3.154286, 6.306753], [7.87574, 4.730472, 7.879836], [6.302657, 3.154162, 9.456147], [7.877615, 4.728597, 11.032848], [6.302657, 6.303555, 0.004553], [7.877615, 7.878514, 1.580657], [6.302657, 6.303555, 3.157483], [7.87574, 7.876639, 4.73367], [6.302657, 6.303555, 6.306753], [7.87574, 7.876639, 7.879836], [6.302657, 6.303555, 9.456023], [7.877615, 7.878514, 11.032848], [6.302657, 9.453631, 0.004553], [7.864344, 11.029315, 1.580994], [6.302657, 9.452949, 3.157359], [7.877615, 11.029651, 4.731795], [6.302657, 9.452825, 6.306753], [7.877615, 11.029651, 7.881711], [6.302657, 9.452949, 9.456147], [7.864344, 11.029315, 11.032512], [9.433054, 0.001355, 0.004553], [10.980612, 1.625601, 1.628798], [9.446068, 0.001355, 3.163342], [11.028417, 1.577796, 4.745066], [9.452733, 0.001355, 6.306753], [11.028417, 1.577796, 7.868439], [9.446068, 0.001355, 9.450163], [10.980612, 1.625601, 10.984708], [9.446068, 3.160145, 0.004553], [11.028417, 4.741869, 1.580994], [9.457757, 3.148456, 3.151653], [11.028753, 4.728597, 4.731795], [9.452051, 3.154162, 6.306753], [11.028753, 4.728597, 7.881711], [9.457757, 3.148456, 9.461852], [11.028417, 4.741869, 11.032512], [9.452733, 6.303555, 0.004553], [11.028417, 7.865242, 1.580994], [9.452051, 6.303555, 3.157359], [11.028753, 7.878514, 4.731795], [9.451927, 6.303555, 6.306753], [11.028753, 7.878514, 7.881711], [9.452051, 6.303555, 9.456147], [11.028417, 7.865242, 11.032512], [9.446068, 9.446966, 0.004553], [10.980612, 10.98151, 1.628798], [9.457757, 9.458655, 3.151653], [11.028417, 11.029315, 4.745066], [9.452051, 9.452949, 6.306753], [11.028417, 11.029315, 7.868439], [9.457757, 9.458655, 9.461852], [10.980612, 10.98151, 10.984708]]}, "relaxed_by_dft_angstrom": {"symbols": ["Ca", "Mo", "Mo", "Mo", "Mo", "Mo", "Mo", "Mo", "Mo", "Mo", "Mo", "Mo", "Mo", "Mo", "Mo", "Mo", "Mo", "Mo", "Mo", "Mo", "Mo", "Mo", "Mo", "Mo", "Mo", "Mo", "Mo", "Mo", "Mo", "Mo", "Mo", "Mo", "Mo", "Mo", "Mo", "Mo", "Mo", "Mo", "Mo", "Mo", "Mo", "Mo", "Mo", "Mo", "Mo", "Mo", "Mo", "Mo", "Mo", "Mo", "Mo", "Mo", "Mo", "Mo", "Mo", "Mo", "Mo", "Mo", "Mo", "Mo", "Mo", "Mo", "Mo", "Mo", "Mo", "Mo", "Mo", "Mo", "Mo", "Mo", "Mo", "Mo", "Mo", "Mo", "Mo", "Mo", "Mo", "Mo", "Mo", "Mo", "Mo", "Mo", "Mo", "Mo", "Mo", "Mo", "Mo", "Mo", "Mo", "Mo", "Mo", "Mo", "Mo", "Mo", "Mo", "Mo", "Mo", "Mo", "Mo", "Mo", "Mo", "Mo", "Mo", "Mo", "Mo", "Mo", "Mo", "Mo", "Mo", "Mo", "Mo", "Mo", "Mo", "Mo", "Mo", "Mo", "Mo", "Mo", "Mo", "Mo", "Mo", "Mo", "Mo", "Mo", "Mo", "Mo", "Mo", "Mo"], "cell": [[12.6044, 0.0, 0.0], [0.0, 12.6044, 0.0], [0.0, 0.0, 12.6044]], "positions": [[0.000457, 0.001355, 0.004553], [1.622511, 1.62341, 1.626607], [0.000457, 0.001355, 3.174656], [1.576254, 1.577152, 4.744397], [0.000457, 0.001355, 6.306753], [1.576254, 1.577152, 7.869108], [0.000457, 0.001355, 9.43885], [1.622511, 1.62341, 10.986899], [0.000457, 3.171459, 0.004553], [1.576254, 4.7412, 1.580349], [0.000457, 3.160889, 3.164086], [1.57579, 4.727392, 4.73059], [0.000457, 3.154702, 6.306753], [1.57579, 4.727392, 7.882916], [0.000457, 3.160889, 9.44942], [1.576254, 4.7412, 11.033157], [0.000457, 6.303555, 0.004553], [1.576254, 7.865911, 1.580349], [0.000457, 6.303555, 3.157899], [1.57579, 7.879719, 4.73059], [0.000457, 6.303555, 6.306753], [1.57579, 7.879719, 7.882916], [0.000457, 6.303555, 9.455606], [1.576254, 7.865911, 11.033157], [0.000457, 9.435652, 0.004553], [1.622511, 10.983701, 1.626607], [0.000457, 9.446222, 3.164086], [1.576254, 11.029959, 4.744397], [0.000457, 9.452409, 6.306753], [1.576254, 11.029959, 7.869108], [0.000457, 9.446222, 9.44942], [1.622511, 10.983701, 10.986899], [3.170561, 0.001355, 0.004553], [4.740302, 1.577152, 1.580349], [3.15999, 0.001355, 3.164086], [4.726494, 1.576688, 4.73059], [3.153804, 0.001355, 6.306753], [4.726494, 1.576688, 7.882916], [3.15999, 0.001355, 9.44942], [4.740302, 1.577152, 11.033157], [3.15999, 3.160889, 0.004553], [4.726494, 4.727392, 1.579886], [3.146306, 3.147205, 3.150402], [4.729919, 4.730818, 4.734015], [3.152758, 3.153656, 6.306753], [4.729919, 4.730818, 7.879491], [3.146306, 3.147205, 9.463104], [4.726494, 4.727392, 11.03362], [3.153804, 6.303555, 0.004553], [4.726494, 7.879719, 1.579886], [3.152758, 6.303555, 3.156854], [4.729919, 7.876293, 4.734015], [3.157321, 6.303555, 6.306753], [4.729919, 7.876293, 7.879491], [3.152758, 6.303555, 9.456652], [4.726494, 7.879719, 11.03362], [3.15999, 9.446222, 0.004553], [4.740302, 11.029959, 1.580349], [3.146306, 9.459906, 3.150402], [4.726494, 11.030423, 4.73059], [3.152758, 9.453454, 6.306753], [4.726494, 11.030423, 7.882916], [3.146306, 9.459906, 9.463104], [4.740302, 11.029959, 11.033157], [6.302657, 0.001355, 0.004553], [7.865013, 1.577152, 1.580349], [6.302657, 0.001355, 3.157899], [7.87882, 1.576688, 4.73059], [6.302657, 0.001355, 6.306753], [7.87882, 1.576688, 7.882916], [6.302657, 0.001355, 9.455606], [7.865013, 1.577152, 11.033157], [6.302657, 3.154702, 0.004553], [7.87882, 4.727392, 1.579886], [6.302657, 3.153656, 3.156854], [7.875395, 4.730818, 4.734015], [6.302657, 3.158219, 6.306753], [7.875395, 4.730818, 7.879491], [6.302657, 3.153656, 9.456652], [7.87882, 4.727392, 11.03362], [6.302657, 6.303555, 0.004553], [7.87882, 7.879719, 1.579886], [6.302657, 6.303555, 3.161417], [7.875395, 7.876293, 4.734015], [6.302657, 6.303555, 6.306753], [7.875395, 7.876293, 7.879491], [6.302657, 6.303555, 9.452089], [7.87882, 7.879719, 11.03362], [6.302657, 9.452409, 0.004553], [7.865013, 11.029959, 1.580349], [6.302657, 9.453454, 3.156854], [7.87882, 11.030423, 4.73059], [6.302657, 9.448891, 6.306753], [7.87882, 11.030423, 7.882916], [6.302657, 9.453454, 9.456652], [7.865013, 11.029959, 11.033157], [9.434754, 0.001355, 0.004553], [10.982803, 1.62341, 1.626607], [9.445324, 0.001355, 3.164086], [11.029061, 1.577152, 4.744397], [9.451511, 0.001355, 6.306753], [11.029061, 1.577152, 7.869108], [9.445324, 0.001355, 9.44942], [10.982803, 1.62341, 10.986899], [9.445324, 3.160889, 0.004553], [11.029061, 4.7412, 1.580349], [9.459008, 3.147205, 3.150402], [11.029525, 4.727392, 4.73059], [9.452556, 3.153656, 6.306753], [11.029525, 4.727392, 7.882916], [9.459008, 3.147205, 9.463104], [11.029061, 4.7412, 11.033157], [9.451511, 6.303555, 0.004553], [11.029061, 7.865911, 1.580349], [9.452556, 6.303555, 3.156854], [11.029525, 7.879719, 4.73059], [9.447993, 6.303555, 6.306753], [11.029525, 7.879719, 7.882916], [9.452556, 6.303555, 9.456652], [11.029061, 7.865911, 11.033157], [9.445324, 9.446222, 0.004553], [10.982803, 10.983701, 1.626607], [9.459008, 9.459906, 3.150402], [11.029061, 11.029959, 4.744397], [9.452556, 9.453454, 6.306753], [11.029061, 11.029959, 7.869108], [9.459008, 9.459906, 9.463104], [10.982803, 10.983701, 10.986899]]}}, {"cell": "clean Σ3(111) tilt boundary", "k_mesh": [5, 5, 2], "energy_eV": -476871.49597638065, "stress_GPa": [[2.1327, -0.0106, -0.0031], [-0.0106, 2.119, -0.0477], [-0.0031, -0.0477, 0.9486]], "total_site_moment_bohr_magnetons": 0.0, "start_made_by": "relaxation in the learned potential PET-OMat", "start_angstrom": {"symbols": ["Mo", "Mo", "Mo", "Mo", "Mo", "Mo", "Mo", "Mo", "Mo", "Mo", "Mo", "Mo", "Mo", "Mo", "Mo", "Mo", "Mo", "Mo", "Mo", "Mo", "Mo", "Mo", "Mo", "Mo", "Mo", "Mo", "Mo", "Mo", "Mo", "Mo", "Mo", "Mo", "Mo", "Mo", "Mo", "Mo", "Mo", "Mo", "Mo", "Mo", "Mo", "Mo", "Mo", "Mo", "Mo", "Mo", "Mo", "Mo", "Mo", "Mo", "Mo", "Mo", "Mo", "Mo", "Mo", "Mo", "Mo", "Mo", "Mo", "Mo", "Mo", "Mo", "Mo", "Mo", "Mo", "Mo", "Mo", "Mo", "Mo", "Mo", "Mo", "Mo", "Mo", "Mo", "Mo", "Mo", "Mo", "Mo", "Mo", "Mo", "Mo", "Mo", "Mo", "Mo", "Mo", "Mo", "Mo", "Mo", "Mo", "Mo", "Mo", "Mo", "Mo", "Mo", "Mo", "Mo"], "cell": [[8.912657, 0.0, 0.0], [4.456328, 7.718587, 0.0], [-1.931076, 0.771859, 22.430559]], "positions": [[-0.902626, 1.562331, 17.290466], [1.399694, 2.72393, 18.512611], [3.628939, 4.012371, 19.229863], [-0.82497, 1.433999, 20.139424], [1.400977, 2.724007, 21.103054], [3.631038, 4.007791, 21.969558], [1.105023, 0.664023, 0.485486], [3.335085, 1.947806, 1.35199], [5.561031, 3.237814, 2.315621], [1.107122, 0.659443, 3.225182], [3.336367, 1.947883, 3.942433], [5.638687, 3.109482, 5.164578], [1.254547, 2.976905, 16.066221], [5.712955, 8.122096, 15.34456], [3.481143, 1.694458, 14.435229], [1.254851, 2.977047, 13.47698], [5.709964, 8.125701, 12.613772], [3.482292, 1.692371, 11.679407], [1.25377, 2.979443, 10.775637], [1.254262, 0.405406, 9.841272], [3.48121, 1.694767, 8.978065], [1.254918, 2.977355, 8.019815], [1.25127, 0.409011, 7.110484], [3.481514, 1.694908, 6.388823], [1.325538, 5.421625, 17.290466], [3.627858, 6.583223, 18.512611], [5.857103, 7.871664, 19.229863], [1.403195, 5.293293, 20.139424], [3.629141, 6.5833, 21.103054], [5.859202, 7.867084, 21.969558], [3.333187, 4.523316, 0.485486], [5.563249, 5.8071, 1.35199], [7.789195, 7.097108, 2.315621], [3.335286, 4.518736, 3.225182], [5.564531, 5.807177, 3.942433], [7.866851, 6.968776, 5.164578], [3.482712, 6.836199, 16.066221], [3.484791, 4.262803, 15.34456], [5.709307, 5.553752, 14.435229], [3.483015, 6.83634, 13.47698], [3.4818, 4.266408, 12.613772], [5.710456, 5.551664, 11.679407], [3.481934, 6.838736, 10.775637], [3.482426, 4.264699, 9.841272], [5.709375, 5.55406, 8.978065], [3.483082, 6.836649, 8.019815], [3.479435, 4.268304, 7.110484], [5.709678, 5.554202, 6.388823], [3.553702, 1.562331, 17.290466], [5.856023, 2.72393, 18.512611], [8.085267, 4.012371, 19.229863], [3.631359, 1.433999, 20.139424], [5.857305, 2.724007, 21.103054], [8.087367, 4.007791, 21.969558], [5.561351, 0.664023, 0.485486], [7.791413, 1.947806, 1.35199], [10.017359, 3.237814, 2.315621], [5.56345, 0.659443, 3.225182], [7.792695, 1.947883, 3.942433], [10.095016, 3.109482, 5.164578], [5.710876, 2.976905, 16.066221], [10.169283, 8.122096, 15.34456], [7.937472, 1.694458, 14.435229], [5.711179, 2.977047, 13.47698], [10.166292, 8.125701, 12.613772], [7.93862, 1.692371, 11.679407], [5.710098, 2.979443, 10.775637], [5.71059, 0.405406, 9.841272], [7.937539, 1.694767, 8.978065], [5.711246, 2.977355, 8.019815], [5.707599, 0.409011, 7.110484], [7.937842, 1.694908, 6.388823], [5.781867, 5.421625, 17.290466], [8.084187, 6.583223, 18.512611], [10.313432, 7.871664, 19.229863], [5.859523, 5.293293, 20.139424], [8.085469, 6.5833, 21.103054], [10.315531, 7.867084, 21.969558], [7.789516, 4.523316, 0.485486], [10.019577, 5.8071, 1.35199], [12.245523, 7.097108, 2.315621], [7.791615, 4.518736, 3.225182], [10.020859, 5.807177, 3.942433], [12.32318, 6.968776, 5.164578], [7.93904, 6.836199, 16.066221], [7.941119, 4.262803, 15.34456], [10.165636, 5.553752, 14.435229], [7.939343, 6.83634, 13.47698], [7.938128, 4.266408, 12.613772], [10.166784, 5.551664, 11.679407], [7.938262, 6.838736, 10.775637], [7.938754, 4.264699, 9.841272], [10.165703, 5.55406, 8.978065], [7.93941, 6.836649, 8.019815], [7.935763, 4.268304, 7.110484], [10.166006, 5.554202, 6.388823]]}, "relaxed_by_dft_angstrom": {"symbols": ["Mo", "Mo", "Mo", "Mo", "Mo", "Mo", "Mo", "Mo", "Mo", "Mo", "Mo", "Mo", "Mo", "Mo", "Mo", "Mo", "Mo", "Mo", "Mo", "Mo", "Mo", "Mo", "Mo", "Mo", "Mo", "Mo", "Mo", "Mo", "Mo", "Mo", "Mo", "Mo", "Mo", "Mo", "Mo", "Mo", "Mo", "Mo", "Mo", "Mo", "Mo", "Mo", "Mo", "Mo", "Mo", "Mo", "Mo", "Mo", "Mo", "Mo", "Mo", "Mo", "Mo", "Mo", "Mo", "Mo", "Mo", "Mo", "Mo", "Mo", "Mo", "Mo", "Mo", "Mo", "Mo", "Mo", "Mo", "Mo", "Mo", "Mo", "Mo", "Mo", "Mo", "Mo", "Mo", "Mo", "Mo", "Mo", "Mo", "Mo", "Mo", "Mo", "Mo", "Mo", "Mo", "Mo", "Mo", "Mo", "Mo", "Mo", "Mo", "Mo", "Mo", "Mo", "Mo", "Mo"], "cell": [[8.912657, 0.0, 0.0], [4.456328, 7.718587, 0.0], [-1.931076, 0.771859, 22.430559]], "positions": [[-0.900266, 1.562659, 17.299248], [1.403379, 2.722577, 18.505559], [3.626514, 4.017454, 19.21225], [-0.82319, 1.432791, 20.157596], [1.39836, 2.728034, 21.085466], [3.630454, 4.008203, 21.99138], [1.105607, 0.66361, 0.463664], [3.337702, 1.943779, 1.369579], [5.559251, 3.239023, 2.297448], [1.109548, 0.654359, 3.242795], [3.332682, 1.949237, 3.949485], [5.636327, 3.109155, 5.155797], [1.253321, 2.978602, 16.075356], [5.714002, 8.118224, 15.353528], [3.479322, 1.69687, 14.428457], [1.25583, 2.973703, 13.498294], [5.709014, 8.126909, 12.601157], [3.481327, 1.693572, 11.690782], [1.254734, 2.978241, 10.764262], [1.255211, 0.404198, 9.853887], [3.480231, 1.69811, 8.95675], [1.256739, 2.974943, 8.026587], [1.250223, 0.412883, 7.101516], [3.48274, 1.693211, 6.379689], [1.327898, 5.421952, 17.299248], [3.631543, 6.58187, 18.505559], [5.854678, 7.876748, 19.21225], [1.404974, 5.292084, 20.157596], [3.626524, 6.587328, 21.085466], [5.858618, 7.867497, 21.99138], [3.333771, 4.522904, 0.463664], [5.565866, 5.803073, 1.369579], [7.787415, 7.098316, 2.297448], [3.337712, 4.513653, 3.242795], [5.560846, 5.80853, 3.949485], [7.864491, 6.968448, 5.155797], [3.481485, 6.837896, 16.075356], [3.485838, 4.258931, 15.353528], [5.707486, 5.556164, 14.428457], [3.483994, 6.832996, 13.498294], [3.48085, 4.267615, 12.601157], [5.709491, 5.552866, 11.690782], [3.482898, 6.837535, 10.764262], [3.483375, 4.263492, 9.853887], [5.708395, 5.557404, 8.95675], [3.484903, 6.834237, 8.026587], [3.478387, 4.272176, 7.101516], [5.710904, 5.552505, 6.379689], [3.556062, 1.562659, 17.299248], [5.859707, 2.722577, 18.505559], [8.082842, 4.017454, 19.21225], [3.633139, 1.432791, 20.157596], [5.854688, 2.728034, 21.085466], [8.086783, 4.008203, 21.99138], [5.561936, 0.66361, 0.463664], [7.79403, 1.943779, 1.369579], [10.01558, 3.239023, 2.297448], [5.565876, 0.654359, 3.242795], [7.789011, 1.949237, 3.949485], [10.092656, 3.109155, 5.155797], [5.70965, 2.978602, 16.075356], [10.17033, 8.118224, 15.353528], [7.935651, 1.69687, 14.428457], [5.712159, 2.973703, 13.498294], [10.165342, 8.126909, 12.601157], [7.937656, 1.693572, 11.690782], [5.711063, 2.978241, 10.764262], [5.71154, 0.404198, 9.853887], [7.936559, 1.69811, 8.95675], [5.713068, 2.974943, 8.026587], [5.706552, 0.412883, 7.101516], [7.939069, 1.693211, 6.379689], [5.784226, 5.421952, 17.299248], [8.087871, 6.58187, 18.505559], [10.311006, 7.876748, 19.21225], [5.861303, 5.292084, 20.157596], [8.082852, 6.587328, 21.085466], [10.314947, 7.867497, 21.99138], [7.7901, 4.522904, 0.463664], [10.022194, 5.803073, 1.369579], [12.243744, 7.098316, 2.297448], [7.79404, 4.513653, 3.242795], [10.017175, 5.80853, 3.949485], [12.32082, 6.968448, 5.155797], [7.937814, 6.837896, 16.075356], [7.942166, 4.258931, 15.353528], [10.163815, 5.556164, 14.428457], [7.940323, 6.832996, 13.498294], [7.937178, 4.267615, 12.601157], [10.16582, 5.552866, 11.690782], [7.939227, 6.837535, 10.764262], [7.939704, 4.263492, 9.853887], [10.164723, 5.557404, 8.95675], [7.941232, 6.834237, 8.026587], [7.934716, 4.272176, 7.101516], [10.167233, 5.552505, 6.379689]]}}, {"cell": "Σ3(111) tilt boundary with one Ca", "site": "in place of one Mo, 0.0 Å from site 3, 14 neighbours at 2.91–3.32 Å and the next at 4.46", "energy_from_the_grain_eV": -1.451, "k_mesh": [5, 5, 2], "energy_eV": -473724.14254043077, "stress_GPa": [[0.7935, 0.0024, 0.1764], [0.0024, 0.7878, -0.3204], [0.1764, -0.3204, -1.0154]], "total_site_moment_bohr_magnetons": 0.0, "start_made_by": "relaxation in the learned potential PET-OMat", "start_angstrom": {"symbols": ["Mo", "Mo", "Mo", "Mo", "Mo", "Mo", "Mo", "Mo", "Mo", "Mo", "Mo", "Mo", "Mo", "Mo", "Mo", "Mo", "Mo", "Mo", "Mo", "Mo", "Mo", "Mo", "Mo", "Mo", "Mo", "Mo", "Mo", "Mo", "Mo", "Mo", "Mo", "Mo", "Mo", "Mo", "Mo", "Mo", "Mo", "Mo", "Mo", "Mo", "Mo", "Mo", "Mo", "Mo", "Mo", "Mo", "Mo", "Mo", "Ca", "Mo", "Mo", "Mo", "Mo", "Mo", "Mo", "Mo", "Mo", "Mo", "Mo", "Mo", "Mo", "Mo", "Mo", "Mo", "Mo", "Mo", "Mo", "Mo", "Mo", "Mo", "Mo", "Mo", "Mo", "Mo", "Mo", "Mo", "Mo", "Mo", "Mo", "Mo", "Mo", "Mo", "Mo", "Mo", "Mo", "Mo", "Mo", "Mo", "Mo", "Mo", "Mo", "Mo", "Mo", "Mo", "Mo", "Mo"], "cell": [[8.912657, 0.0, 0.0], [4.456328, 7.718587, 0.0], [-1.931076, 0.771859, 22.430559]], "positions": [[-0.899391, 1.533899, 17.302161], [1.294318, 2.822038, 18.564003], [3.602588, 4.08284, 19.268772], [-0.850378, 1.459275, 20.215028], [1.364468, 2.782888, 21.117703], [3.607734, 4.060596, 22.033501], [1.083771, 0.705933, 0.495142], [3.315814, 1.988403, 1.396639], [5.539535, 3.27736, 2.320626], [1.091295, 0.693693, 3.270506], [3.314271, 1.990529, 3.967078], [5.635734, 3.116922, 5.164424], [1.210499, 2.980781, 16.067808], [5.724977, 8.075745, 15.30922], [3.503263, 1.658724, 14.343122], [1.268095, 2.943994, 13.481601], [5.727335, 8.08952, 12.570328], [3.50173, 1.660108, 11.684195], [1.273204, 2.946745, 10.748704], [1.277218, 0.375731, 9.841935], [3.49762, 1.670225, 8.945293], [1.273491, 2.947808, 8.019446], [1.264869, 0.389324, 7.092571], [3.498917, 1.669588, 6.382484], [1.359145, 5.446532, 17.302071], [3.604769, 6.639434, 18.520994], [5.820104, 7.919637, 19.268257], [1.399547, 5.358747, 20.21304], [3.603167, 6.635044, 21.113457], [5.831861, 7.912663, 22.033879], [3.314741, 4.57021, 0.495272], [5.545029, 5.847302, 1.398779], [7.771334, 7.142996, 2.320799], [3.319586, 4.553696, 3.269907], [5.543317, 5.849139, 3.966991], [7.863172, 6.974626, 5.165007], [3.508986, 6.794717, 16.072729], [3.508449, 4.233386, 15.311243], [5.708802, 5.528537, 14.381647], [3.505968, 6.797531, 13.479969], [3.502634, 4.235772, 12.569951], [5.727277, 5.520862, 11.669547], [3.502618, 6.805478, 10.74373], [3.502263, 4.229152, 9.842235], [5.725649, 5.529087, 8.946686], [3.50196, 6.806787, 8.019907], [3.493283, 4.248685, 7.092194], [5.726596, 5.529468, 6.381507], [3.557877, 1.571477, 17.300743], [5.911533, 2.816372, 18.542275], [8.05368, 4.074915, 19.224989], [3.609158, 1.484236, 20.255274], [5.841604, 2.782212, 21.115586], [8.063904, 4.056312, 22.021902], [5.540056, 0.709468, 0.481], [7.774205, 1.988459, 1.394788], [9.995546, 3.281942, 2.321113], [5.54765, 0.693838, 3.276503], [7.772712, 1.990417, 3.966695], [10.091804, 3.116227, 5.164169], [5.810821, 2.988033, 16.047281], [10.207094, 8.074318, 15.306623], [7.96133, 1.632983, 14.385787], [5.744172, 2.944204, 13.477895], [10.191302, 8.089186, 12.570468], [7.958796, 1.656676, 11.669934], [5.732316, 2.946747, 10.747967], [5.727289, 0.375911, 9.841751], [7.954516, 1.669769, 8.947271], [5.730742, 2.947874, 8.019707], [5.721887, 0.389053, 7.092534], [7.954736, 1.669375, 6.380996], [5.754421, 5.446965, 17.303597], [8.064061, 6.557557, 18.525067], [10.295117, 7.92127, 19.26534], [5.815507, 5.35657, 20.21231], [8.059486, 6.623964, 21.112494], [10.295435, 7.912784, 22.033834], [7.765877, 4.570193, 0.495303], [10.001363, 5.846203, 1.393878], [12.220077, 7.143277, 2.320767], [7.775608, 4.553676, 3.269213], [9.999641, 5.848228, 3.966658], [12.320258, 6.974993, 5.164863], [7.960385, 6.699986, 16.028259], [7.969433, 4.21534, 15.345815], [10.210983, 5.526834, 14.383578], [7.96236, 6.785656, 13.475609], [7.959652, 4.231361, 12.58064], [10.189523, 5.52049, 11.669634], [7.959166, 6.804082, 10.746661], [7.958656, 4.232971, 9.841022], [10.182913, 5.52897, 8.946938], [7.95847, 6.806143, 8.019883], [7.949738, 4.248369, 7.093206], [10.183133, 5.529151, 6.380967]]}, "relaxed_by_dft_angstrom": {"symbols": ["Mo", "Mo", "Mo", "Mo", "Mo", "Mo", "Mo", "Mo", "Mo", "Mo", "Mo", "Mo", "Mo", "Mo", "Mo", "Mo", "Mo", "Mo", "Mo", "Mo", "Mo", "Mo", "Mo", "Mo", "Mo", "Mo", "Mo", "Mo", "Mo", "Mo", "Mo", "Mo", "Mo", "Mo", "Mo", "Mo", "Mo", "Mo", "Mo", "Mo", "Mo", "Mo", "Mo", "Mo", "Mo", "Mo", "Mo", "Mo", "Ca", "Mo", "Mo", "Mo", "Mo", "Mo", "Mo", "Mo", "Mo", "Mo", "Mo", "Mo", "Mo", "Mo", "Mo", "Mo", "Mo", "Mo", "Mo", "Mo", "Mo", "Mo", "Mo", "Mo", "Mo", "Mo", "Mo", "Mo", "Mo", "Mo", "Mo", "Mo", "Mo", "Mo", "Mo", "Mo", "Mo", "Mo", "Mo", "Mo", "Mo", "Mo", "Mo", "Mo", "Mo", "Mo", "Mo", "Mo"], "cell": [[8.912657, 0.0, 0.0], [4.456328, 7.718587, 0.0], [-1.931076, 0.771859, 22.430559]], "positions": [[-0.900695, 1.521003, 17.295819], [1.274448, 2.846997, 18.578957], [3.597228, 4.088498, 19.295004], [-0.858773, 1.468148, 20.222565], [1.358547, 2.793958, 21.13837], [3.599716, 4.072312, 22.039289], [1.075858, 0.720038, 0.512346], [3.310633, 1.999657, 1.407045], [5.532552, 3.287749, 2.329317], [1.083755, 0.703656, 3.287558], [3.306982, 2.002975, 3.97213], [5.634691, 3.120375, 5.16524], [1.199394, 2.972429, 16.056559], [5.731156, 8.067341, 15.294337], [3.509698, 1.647093, 14.350523], [1.272827, 2.935988, 13.464312], [5.735934, 8.077771, 12.562878], [3.509218, 1.648866, 11.675463], [1.279967, 2.936151, 10.739421], [1.286272, 0.366628, 9.836224], [3.503014, 1.660967, 8.934688], [1.278674, 2.938273, 8.008945], [1.267543, 0.378899, 7.074085], [3.50546, 1.66013, 6.377712], [1.370512, 5.453988, 17.303764], [3.596148, 6.649213, 18.528702], [5.816291, 7.928775, 19.290407], [1.393559, 5.375714, 20.223648], [3.597777, 6.647775, 21.126955], [5.825456, 7.928206, 22.038921], [3.30763, 4.58666, 0.512356], [5.538906, 5.859462, 1.40481], [7.766686, 7.1581, 2.331043], [3.311561, 4.563661, 3.28646], [5.538924, 5.858558, 3.970797], [7.861041, 6.975978, 5.166529], [3.513141, 6.785719, 16.065195], [3.513223, 4.224264, 15.300588], [5.711567, 5.517416, 14.371276], [3.512573, 6.787939, 13.469116], [3.510228, 4.223147, 12.563347], [5.734126, 5.509449, 11.656088], [3.509021, 6.795465, 10.74015], [3.508878, 4.216236, 9.835891], [5.730649, 5.520253, 8.93623], [3.507578, 6.796859, 8.016884], [3.49697, 4.240375, 7.074219], [5.731508, 5.5207, 6.378667], [3.555365, 1.571064, 17.295848], [5.911891, 2.845302, 18.557928], [8.05052, 4.080454, 19.273587], [3.601669, 1.495717, 20.239512], [5.838186, 2.794663, 21.134933], [8.056393, 4.06993, 22.033723], [5.532848, 0.723824, 0.49048], [7.767091, 1.999682, 1.405839], [9.98947, 3.295062, 2.331121], [5.539801, 0.704686, 3.296958], [7.767838, 2.003549, 3.971364], [10.089703, 3.119361, 5.164727], [5.833902, 2.973055, 16.034769], [10.208363, 8.066974, 15.288747], [7.969488, 1.619761, 14.368608], [5.752011, 2.936295, 13.460547], [10.19672, 8.077981, 12.561798], [7.966257, 1.64475, 11.655116], [5.737854, 2.936226, 10.737434], [5.731899, 0.366532, 9.836882], [7.960107, 1.659896, 8.937782], [5.736516, 2.938058, 8.011571], [5.725461, 0.379053, 7.076258], [7.958088, 1.658832, 6.377744], [5.741764, 5.453421, 17.312932], [8.050653, 6.552181, 18.538334], [10.28841, 7.930197, 19.28602], [5.806962, 5.372346, 20.225102], [8.05389, 6.632507, 21.131209], [10.287815, 7.927658, 22.037902], [7.757455, 4.585973, 0.512792], [9.995345, 5.859833, 1.404921], [12.211617, 7.157988, 2.331679], [7.770104, 4.563378, 3.28645], [9.993595, 5.858583, 3.972406], [12.320446, 6.976328, 5.164685], [7.97249, 6.675938, 16.014715], [7.972085, 4.208678, 15.305935], [10.221536, 5.513879, 14.370151], [7.968484, 6.774525, 13.457403], [7.966069, 4.220455, 12.56791], [10.197699, 5.509199, 11.655611], [7.965283, 6.79439, 10.736233], [7.965566, 4.222277, 9.831967], [10.188936, 5.519491, 8.93819], [7.964367, 6.797127, 8.012675], [7.952941, 4.238921, 7.082126], [10.188223, 5.521401, 6.379424]]}}, {"cell": "Σ3(111) tilt boundary with one Ca", "site": "in place of one Mo, 0.5 Å from site 2, 3 neighbours at 2.76–2.77 Å and the next at 3.00", "energy_from_the_grain_eV": -1.284, "k_mesh": [5, 5, 2], "energy_eV": -473724.01289908326, "stress_GPa": [[0.6953, 0.0058, 0.2216], [0.0058, 0.6886, -0.4075], [0.2216, -0.4075, -0.1583]], "total_site_moment_bohr_magnetons": 0.0, "start_made_by": "relaxation in the learned potential PET-OMat", "start_angstrom": {"symbols": ["Mo", "Mo", "Mo", "Mo", "Mo", "Mo", "Mo", "Mo", "Mo", "Mo", "Mo", "Mo", "Mo", "Mo", "Mo", "Mo", "Mo", "Mo", "Mo", "Mo", "Mo", "Mo", "Mo", "Mo", "Mo", "Mo", "Mo", "Mo", "Mo", "Mo", "Mo", "Mo", "Mo", "Mo", "Mo", "Mo", "Mo", "Mo", "Mo", "Mo", "Mo", "Mo", "Mo", "Mo", "Mo", "Mo", "Mo", "Mo", "Mo", "Mo", "Mo", "Mo", "Mo", "Mo", "Mo", "Mo", "Mo", "Mo", "Mo", "Mo", "Mo", "Mo", "Mo", "Mo", "Mo", "Mo", "Mo", "Mo", "Mo", "Mo", "Mo", "Mo", "Mo", "Mo", "Mo", "Mo", "Mo", "Mo", "Mo", "Mo", "Mo", "Ca", "Mo", "Mo", "Mo", "Mo", "Mo", "Mo", "Mo", "Mo", "Mo", "Mo", "Mo", "Mo", "Mo", "Mo"], "cell": [[8.912657, 0.0, 0.0], [4.456328, 7.718587, 0.0], [-1.931076, 0.771859, 22.430559]], "positions": [[-0.895802, 1.562745, 17.297082], [1.431344, 2.695666, 18.496825], [3.656237, 3.989514, 19.204497], [-0.795846, 1.399248, 20.145871], [1.430408, 2.694535, 21.07306], [3.659817, 3.969694, 21.984041], [1.135347, 0.621101, 0.427272], [3.3719, 1.908095, 1.360999], [5.549844, 3.169064, 2.276472], [1.165862, 0.620332, 3.192284], [3.371985, 1.903802, 3.977066], [5.558821, 3.048758, 5.189729], [1.23226, 3.00606, 16.077407], [5.693191, 8.145416, 15.361204], [3.455705, 1.728122, 14.433859], [1.232435, 3.006015, 13.50426], [5.682818, 8.160574, 12.608672], [3.454591, 1.730666, 11.699866], [1.22871, 3.015965, 10.776387], [1.218599, 0.441097, 9.863573], [3.451189, 1.739088, 8.969144], [1.233188, 3.016776, 8.062782], [1.202608, 0.452804, 7.113845], [3.446959, 1.743743, 6.41326], [1.331306, 5.419278, 17.296638], [3.669491, 6.549523, 18.499086], [5.884271, 7.849041, 19.20448], [1.436141, 5.265293, 20.146356], [3.657656, 6.553813, 21.073488], [5.892526, 7.836851, 21.984785], [3.369421, 4.490574, 0.429644], [5.624261, 5.749626, 1.366641], [7.825794, 7.107989, 2.276838], [3.377351, 4.457089, 3.203444], [5.46191, 5.850382, 3.969027], [7.870307, 7.077458, 5.183329], [3.458185, 6.866294, 16.080537], [3.465911, 4.288021, 15.360645], [5.684114, 5.587614, 14.435986], [3.459917, 6.865968, 13.503291], [3.455993, 4.3039, 12.608682], [5.682375, 5.59022, 11.701357], [3.454359, 6.877565, 10.770148], [3.454155, 4.314523, 9.864227], [5.676027, 5.601078, 8.967602], [3.449783, 6.8856, 8.003099], [3.445666, 4.333752, 7.115913], [5.709334, 5.577125, 6.388634], [3.559279, 1.562207, 17.297035], [5.888045, 2.704974, 18.497395], [8.112534, 3.989575, 19.205624], [3.668403, 1.398983, 20.144913], [5.887077, 2.693969, 21.070746], [8.124804, 3.969928, 21.984232], [5.603734, 0.621148, 0.424974], [7.829157, 1.931743, 1.365666], [10.105035, 3.16634, 2.277198], [5.583813, 0.623122, 3.185251], [7.82286, 1.718154, 3.953268], [10.17044, 3.055324, 5.191363], [5.687795, 3.004587, 16.076675], [10.150264, 8.146401, 15.360209], [7.912805, 1.727962, 14.43446], [5.68765, 3.006211, 13.503868], [10.140869, 8.16107, 12.607826], [7.910982, 1.730288, 11.701108], [5.681313, 3.015901, 10.775679], [5.689026, 0.441443, 9.862549], [7.906536, 1.741428, 8.964825], [5.672244, 3.017036, 8.059496], [5.692412, 0.451237, 7.108265], [7.908525, 1.807512, 6.387982], [5.790065, 5.418489, 17.298176], [8.106767, 6.549613, 18.497886], [10.340574, 7.848948, 19.185353], [5.89278, 5.260161, 20.177433], [8.115827, 6.553531, 21.071804], [10.348898, 7.831568, 21.979337], [7.826242, 4.485733, 0.444538], [10.034958, 5.750067, 1.366744], [12.284631, 7.050018, 2.197308], [7.844361, 4.449991, 3.758727], [10.203618, 5.862055, 3.964836], [12.31689, 6.984376, 5.079245], [7.918329, 6.866633, 16.078051], [7.921656, 4.287377, 15.360962], [10.140787, 5.586851, 14.434334], [7.916321, 6.866573, 13.504111], [7.911479, 4.302782, 12.610426], [10.139381, 5.590047, 11.701302], [7.911346, 6.878875, 10.774875], [7.909992, 4.3062, 9.876532], [10.135908, 5.600497, 8.966429], [7.908781, 6.888663, 8.054257], [7.900427, 4.325402, 7.157157], [10.093183, 5.568743, 6.387136]]}, "relaxed_by_dft_angstrom": {"symbols": ["Mo", "Mo", "Mo", "Mo", "Mo", "Mo", "Mo", "Mo", "Mo", "Mo", "Mo", "Mo", "Mo", "Mo", "Mo", "Mo", "Mo", "Mo", "Mo", "Mo", "Mo", "Mo", "Mo", "Mo", "Mo", "Mo", "Mo", "Mo", "Mo", "Mo", "Mo", "Mo", "Mo", "Mo", "Mo", "Mo", "Mo", "Mo", "Mo", "Mo", "Mo", "Mo", "Mo", "Mo", "Mo", "Mo", "Mo", "Mo", "Mo", "Mo", "Mo", "Mo", "Mo", "Mo", "Mo", "Mo", "Mo", "Mo", "Mo", "Mo", "Mo", "Mo", "Mo", "Mo", "Mo", "Mo", "Mo", "Mo", "Mo", "Mo", "Mo", "Mo", "Mo", "Mo", "Mo", "Mo", "Mo", "Mo", "Mo", "Mo", "Mo", "Ca", "Mo", "Mo", "Mo", "Mo", "Mo", "Mo", "Mo", "Mo", "Mo", "Mo", "Mo", "Mo", "Mo", "Mo"], "cell": [[8.912657, 0.0, 0.0], [4.456328, 7.718587, 0.0], [-1.931076, 0.771859, 22.430559]], "positions": [[-0.894351, 1.563058, 17.295287], [1.431533, 2.684113, 18.490811], [3.657112, 3.976201, 19.198566], [-0.795661, 1.387688, 20.131702], [1.434855, 2.683109, 21.068888], [3.660324, 3.955171, 21.968051], [1.139204, 0.609515, 0.425509], [3.373355, 1.897973, 1.342898], [5.555558, 3.153922, 2.270714], [1.16775, 0.617822, 3.161959], [3.379598, 1.889962, 3.973492], [5.556412, 3.05665, 5.189834], [1.232512, 3.01404, 16.077265], [5.692097, 8.151665, 15.371247], [3.451785, 1.737066, 14.434428], [1.231064, 3.013557, 13.511817], [5.678365, 8.168466, 12.61609], [3.451319, 1.738863, 11.703772], [1.225885, 3.025462, 10.78707], [1.209791, 0.449116, 9.870219], [3.447856, 1.747212, 8.979601], [1.231643, 3.02757, 8.076873], [1.204499, 0.458286, 7.127272], [3.446481, 1.751392, 6.424915], [1.330829, 5.422017, 17.29063], [3.678171, 6.537893, 18.494436], [5.889036, 7.842263, 19.201914], [1.439121, 5.258013, 20.130089], [3.658838, 6.543368, 21.0626], [5.89712, 7.82892, 21.967643], [3.373212, 4.478911, 0.427182], [5.628634, 5.739625, 1.347483], [7.831483, 7.096766, 2.269653], [3.3764, 4.442436, 3.169315], [5.454852, 5.840323, 3.968305], [7.868984, 7.073048, 5.191598], [3.450514, 6.874893, 16.083293], [3.46747, 4.29469, 15.369536], [5.682244, 5.595621, 14.446675], [3.45878, 6.872848, 13.506071], [3.453411, 4.313604, 12.615493], [5.68169, 5.598024, 11.710007], [3.449992, 6.887306, 10.785033], [3.449965, 4.329487, 9.871921], [5.671314, 5.609894, 8.985065], [3.446644, 6.894528, 7.990087], [3.446315, 4.338368, 7.127675], [5.719371, 5.583901, 6.404207], [3.557829, 1.563851, 17.290028], [5.892433, 2.704027, 18.494018], [8.118503, 3.97794, 19.202827], [3.673684, 1.38747, 20.128221], [5.890104, 2.681422, 21.063671], [8.131838, 3.956442, 21.968676], [5.607849, 0.609349, 0.424055], [7.831818, 1.931194, 1.355001], [10.108245, 3.153395, 2.272798], [5.585482, 0.61736, 3.155656], [7.830076, 1.703981, 3.965988], [10.178366, 3.057949, 5.191808], [5.683937, 3.00296, 16.076977], [10.150443, 8.15372, 15.359811], [7.911634, 1.737107, 14.440264], [5.684831, 3.014723, 13.509356], [10.138358, 8.169705, 12.615312], [7.90828, 1.740913, 11.71014], [5.675666, 3.024866, 10.786354], [5.689673, 0.449505, 9.868287], [7.904799, 1.745546, 8.984869], [5.668048, 3.02993, 8.074362], [5.688712, 0.457968, 7.126197], [7.904316, 1.828876, 6.417146], [5.791572, 5.415884, 17.311432], [8.100088, 6.534232, 18.491912], [10.343628, 7.83859, 19.165425], [5.895388, 5.248435, 20.170976], [8.121328, 6.543457, 21.062989], [10.352036, 7.820574, 21.963569], [7.829109, 4.473946, 0.449405], [10.032198, 5.738035, 1.350659], [12.28876, 7.039992, 2.186974], [7.841302, 4.45288, 3.738303], [10.217565, 5.847427, 3.967856], [12.312929, 6.988893, 5.010842], [7.923027, 6.878785, 16.078005], [7.918642, 4.29481, 15.371265], [10.13783, 5.593654, 14.43795], [7.913114, 6.87398, 13.509988], [7.906905, 4.311297, 12.61672], [10.134104, 5.597749, 11.709658], [7.907683, 6.890499, 10.786941], [7.906321, 4.315705, 9.881677], [10.135911, 5.608404, 8.984529], [7.904107, 6.897972, 8.071844], [7.898926, 4.330779, 7.187222], [10.076455, 5.576388, 6.408745]]}}, {"cell": "clean Σ5(310) tilt boundary", "k_mesh": [4, 3, 2], "energy_eV": -536478.7036538422, "stress_GPa": [[3.341, 0.0, -0.0], [0.0, 1.9473, -0.0], [-0.0, -0.0, 0.4191]], "total_site_moment_bohr_magnetons": 0.0, "start_made_by": "relaxation in the learned potential PET-OMat", "start_angstrom": {"symbols": ["Mo", "Mo", "Mo", "Mo", "Mo", "Mo", "Mo", "Mo", "Mo", "Mo", "Mo", "Mo", "Mo", "Mo", "Mo", "Mo", "Mo", "Mo", "Mo", "Mo", "Mo", "Mo", "Mo", "Mo", "Mo", "Mo", "Mo", "Mo", "Mo", "Mo", "Mo", "Mo", "Mo", "Mo", "Mo", "Mo", "Mo", "Mo", "Mo", "Mo", "Mo", "Mo", "Mo", "Mo", "Mo", "Mo", "Mo", "Mo", "Mo", "Mo", "Mo", "Mo", "Mo", "Mo", "Mo", "Mo", "Mo", "Mo", "Mo", "Mo", "Mo", "Mo", "Mo", "Mo", "Mo", "Mo", "Mo", "Mo", "Mo", "Mo", "Mo", "Mo", "Mo", "Mo", "Mo", "Mo", "Mo", "Mo", "Mo", "Mo", "Mo", "Mo", "Mo", "Mo", "Mo", "Mo", "Mo", "Mo", "Mo", "Mo", "Mo", "Mo", "Mo", "Mo", "Mo", "Mo", "Mo", "Mo", "Mo", "Mo", "Mo", "Mo", "Mo", "Mo", "Mo", "Mo", "Mo", "Mo"], "cell": [[9.4533, 0.0, 0.0], [0.0, 9.964653, 0.0], [0.0, 0.0, 18.447028]], "positions": [[1.595761, 3.231498, 14.533209], [3.253524, 1.236072, 15.439747], [3.229547, 4.246029, 16.446156], [1.664673, 2.236497, 17.459469], [0.089123, 0.262707, 18.42249], [3.229547, 3.235501, 0.988775], [1.677974, 1.263132, 1.995184], [1.595761, 4.250032, 2.901722], [3.5426, 2.213315, 4.105708], [1.96705, 0.285889, 13.329222], [2.338338, 3.231498, 12.125236], [0.680576, 1.236072, 11.218698], [3.855652, 4.246029, 10.212289], [2.269427, 2.236497, 9.198976], [0.693877, 0.262707, 8.235955], [3.855652, 3.235501, 7.222642], [2.256126, 1.263132, 6.216233], [2.338338, 4.250032, 5.309695], [3.171311, 8.213825, 14.533209], [4.829074, 6.218399, 15.439747], [4.805097, 9.228356, 16.446156], [3.240223, 7.218823, 17.459469], [1.664673, 5.245033, 18.42249], [4.805097, 8.217828, 0.988775], [3.253524, 6.245458, 1.995184], [3.171311, 9.232358, 2.901722], [5.11815, 7.195641, 4.105708], [3.5426, 5.268216, 13.329222], [3.913888, 8.213825, 12.125236], [2.256126, 6.218399, 11.218698], [5.431202, 9.228356, 10.212289], [3.844977, 7.218823, 9.198976], [2.269427, 5.245033, 8.235955], [5.431202, 8.217828, 7.222642], [3.831676, 6.245458, 6.216233], [3.913888, 9.232358, 5.309695], [4.746861, 3.231498, 14.533209], [6.404624, 1.236072, 15.439747], [6.380647, 4.246029, 16.446156], [4.815773, 2.236497, 17.459469], [3.240223, 0.262707, 18.42249], [6.380647, 3.235501, 0.988775], [4.829074, 1.263132, 1.995184], [4.746861, 4.250032, 2.901722], [6.6937, 2.213315, 4.105708], [5.11815, 0.285889, 13.329222], [5.489438, 3.231498, 12.125236], [3.831676, 1.236072, 11.218698], [7.006752, 4.246029, 10.212289], [5.420527, 2.236497, 9.198976], [3.844977, 0.262707, 8.235955], [7.006752, 3.235501, 7.222642], [5.407226, 1.263132, 6.216233], [5.489438, 4.250032, 5.309695], [6.322411, 8.213825, 14.533209], [7.980174, 6.218399, 15.439747], [7.956197, 9.228356, 16.446156], [6.391323, 7.218823, 17.459469], [4.815773, 5.245033, 18.42249], [7.956197, 8.217828, 0.988775], [6.404624, 6.245458, 1.995184], [6.322411, 9.232358, 2.901722], [8.26925, 7.195641, 4.105708], [6.6937, 5.268216, 13.329222], [7.064988, 8.213825, 12.125236], [5.407226, 6.218399, 11.218698], [8.582302, 9.228356, 10.212289], [6.996077, 7.218823, 9.198976], [5.420527, 5.245033, 8.235955], [8.582302, 8.217828, 7.222642], [6.982776, 6.245458, 6.216233], [7.064988, 9.232358, 5.309695], [7.897961, 3.231498, 14.533209], [0.102424, 1.236072, 15.439747], [0.078447, 4.246029, 16.446156], [7.966873, 2.236497, 17.459469], [6.391323, 0.262707, 18.42249], [0.078447, 3.235501, 0.988775], [7.980174, 1.263132, 1.995184], [7.897961, 4.250032, 2.901722], [0.3915, 2.213315, 4.105708], [8.26925, 0.285889, 13.329222], [8.640538, 3.231498, 12.125236], [6.982776, 1.236072, 11.218698], [0.704552, 4.246029, 10.212289], [8.571627, 2.236497, 9.198976], [6.996077, 0.262707, 8.235955], [0.704552, 3.235501, 7.222642], [8.558326, 1.263132, 6.216233], [8.640538, 4.250032, 5.309695], [0.020211, 8.213825, 14.533209], [1.677974, 6.218399, 15.439747], [1.653997, 9.228356, 16.446156], [0.089123, 7.218823, 17.459469], [7.966873, 5.245033, 18.42249], [1.653997, 8.217828, 0.988775], [0.102424, 6.245458, 1.995184], [0.020211, 9.232358, 2.901722], [1.96705, 7.195641, 4.105708], [0.3915, 5.268216, 13.329222], [0.762788, 8.213825, 12.125236], [8.558326, 6.218399, 11.218698], [2.280102, 9.228356, 10.212289], [0.693877, 7.218823, 9.198976], [8.571627, 5.245033, 8.235955], [2.280102, 8.217828, 7.222642], [0.680576, 6.245458, 6.216233], [0.762788, 9.232358, 5.309695]]}, "relaxed_by_dft_angstrom": {"symbols": ["Mo", "Mo", "Mo", "Mo", "Mo", "Mo", "Mo", "Mo", "Mo", "Mo", "Mo", "Mo", "Mo", "Mo", "Mo", "Mo", "Mo", "Mo", "Mo", "Mo", "Mo", "Mo", "Mo", "Mo", "Mo", "Mo", "Mo", "Mo", "Mo", "Mo", "Mo", "Mo", "Mo", "Mo", "Mo", "Mo", "Mo", "Mo", "Mo", "Mo", "Mo", "Mo", "Mo", "Mo", "Mo", "Mo", "Mo", "Mo", "Mo", "Mo", "Mo", "Mo", "Mo", "Mo", "Mo", "Mo", "Mo", "Mo", "Mo", "Mo", "Mo", "Mo", "Mo", "Mo", "Mo", "Mo", "Mo", "Mo", "Mo", "Mo", "Mo", "Mo", "Mo", "Mo", "Mo", "Mo", "Mo", "Mo", "Mo", "Mo", "Mo", "Mo", "Mo", "Mo", "Mo", "Mo", "Mo", "Mo", "Mo", "Mo", "Mo", "Mo", "Mo", "Mo", "Mo", "Mo", "Mo", "Mo", "Mo", "Mo", "Mo", "Mo", "Mo", "Mo", "Mo", "Mo", "Mo", "Mo"], "cell": [[9.4533, 0.0, 0.0], [0.0, 9.964653, 0.0], [0.0, 0.0, 18.447028]], "positions": [[1.545399, 3.231397, 14.525687], [3.215386, 1.236383, 15.444027], [3.210681, 4.246553, 16.451432], [1.638104, 2.239576, 17.453276], [0.062554, 0.259628, 18.428683], [3.210681, 3.234977, 0.983498], [1.639836, 1.262821, 1.990903], [1.545399, 4.250133, 2.909244], [3.5426, 2.216938, 4.105708], [1.96705, 0.282266, 13.329222], [2.388701, 3.231397, 12.132758], [0.718713, 1.236383, 11.214417], [3.874518, 4.246553, 10.207012], [2.295996, 2.239576, 9.205169], [0.720446, 0.259628, 8.229762], [3.874518, 3.234977, 7.227918], [2.294263, 1.262821, 6.220513], [2.388701, 4.250133, 5.302173], [3.120949, 8.213724, 14.525687], [4.790936, 6.218709, 15.444027], [4.786231, 9.22888, 16.451432], [3.213654, 7.221902, 17.453276], [1.638104, 5.241955, 18.428683], [4.786231, 8.217304, 0.983498], [3.215386, 6.245147, 1.990903], [3.120949, 9.23246, 2.909244], [5.11815, 7.199264, 4.105708], [3.5426, 5.264593, 13.329222], [3.964251, 8.213724, 12.132758], [2.294263, 6.218709, 11.214417], [5.450068, 9.22888, 10.207012], [3.871546, 7.221902, 9.205169], [2.295996, 5.241955, 8.229762], [5.450068, 8.217304, 7.227918], [3.869813, 6.245147, 6.220513], [3.964251, 9.23246, 5.302173], [4.696499, 3.231397, 14.525687], [6.366486, 1.236383, 15.444027], [6.361781, 4.246553, 16.451432], [4.789204, 2.239576, 17.453276], [3.213654, 0.259628, 18.428683], [6.361781, 3.234977, 0.983498], [4.790936, 1.262821, 1.990903], [4.696499, 4.250133, 2.909244], [6.6937, 2.216938, 4.105708], [5.11815, 0.282266, 13.329222], [5.539801, 3.231397, 12.132758], [3.869813, 1.236383, 11.214417], [7.025618, 4.246553, 10.207012], [5.447096, 2.239576, 9.205169], [3.871546, 0.259628, 8.229762], [7.025618, 3.234977, 7.227918], [5.445363, 1.262821, 6.220513], [5.539801, 4.250133, 5.302173], [6.272049, 8.213724, 14.525687], [7.942036, 6.218709, 15.444027], [7.937331, 9.22888, 16.451432], [6.364754, 7.221902, 17.453276], [4.789204, 5.241955, 18.428683], [7.937331, 8.217304, 0.983498], [6.366486, 6.245147, 1.990903], [6.272049, 9.23246, 2.909244], [8.26925, 7.199264, 4.105708], [6.6937, 5.264593, 13.329222], [7.115351, 8.213724, 12.132758], [5.445363, 6.218709, 11.214417], [8.601168, 9.22888, 10.207012], [7.022646, 7.221902, 9.205169], [5.447096, 5.241955, 8.229762], [8.601168, 8.217304, 7.227918], [7.020913, 6.245147, 6.220513], [7.115351, 9.23246, 5.302173], [7.847599, 3.231397, 14.525687], [0.064286, 1.236383, 15.444027], [0.059581, 4.246553, 16.451432], [7.940304, 2.239576, 17.453276], [6.364754, 0.259628, 18.428683], [0.059581, 3.234977, 0.983498], [7.942036, 1.262821, 1.990903], [7.847599, 4.250133, 2.909244], [0.3915, 2.216938, 4.105708], [8.26925, 0.282266, 13.329222], [8.690901, 3.231397, 12.132758], [7.020913, 1.236383, 11.214417], [0.723418, 4.246553, 10.207012], [8.598196, 2.239576, 9.205169], [7.022646, 0.259628, 8.229762], [0.723418, 3.234977, 7.227918], [8.596463, 1.262821, 6.220513], [8.690901, 4.250133, 5.302173], [-0.030151, 8.213724, 14.525687], [1.639836, 6.218709, 15.444027], [1.635131, 9.22888, 16.451432], [0.062554, 7.221902, 17.453276], [7.940304, 5.241955, 18.428683], [1.635131, 8.217304, 0.983498], [0.064286, 6.245147, 1.990903], [-0.030151, 9.23246, 2.909244], [1.96705, 7.199264, 4.105708], [0.3915, 5.264593, 13.329222], [0.813151, 8.213724, 12.132758], [8.596463, 6.218709, 11.214417], [2.298968, 9.22888, 10.207012], [0.720446, 7.221902, 9.205169], [8.598196, 5.241955, 8.229762], [2.298968, 8.217304, 7.227918], [0.718713, 6.245147, 6.220513], [0.813151, 9.23246, 5.302173]]}}, {"cell": "Σ5(310) tilt boundary with one Ca", "site": "in place of one Mo, 0.1 Å from site 1, 14 neighbours at 2.73–3.37 Å and the next at 4.06", "energy_from_the_grain_eV": -1.003, "k_mesh": [4, 3, 2], "energy_eV": -533330.932308898, "stress_GPa": [[2.3761, -0.0, 0.0453], [-0.0, 0.9819, -0.0], [0.0453, -0.0, -0.8947]], "total_site_moment_bohr_magnetons": 0.0, "start_made_by": "relaxation in the learned potential PET-OMat", "start_angstrom": {"symbols": ["Mo", "Mo", "Mo", "Mo", "Mo", "Mo", "Mo", "Mo", "Mo", "Mo", "Mo", "Mo", "Mo", "Mo", "Mo", "Mo", "Mo", "Mo", "Mo", "Mo", "Mo", "Mo", "Mo", "Mo", "Mo", "Mo", "Mo", "Mo", "Mo", "Mo", "Mo", "Mo", "Mo", "Mo", "Mo", "Mo", "Mo", "Mo", "Mo", "Mo", "Mo", "Mo", "Mo", "Mo", "Ca", "Mo", "Mo", "Mo", "Mo", "Mo", "Mo", "Mo", "Mo", "Mo", "Mo", "Mo", "Mo", "Mo", "Mo", "Mo", "Mo", "Mo", "Mo", "Mo", "Mo", "Mo", "Mo", "Mo", "Mo", "Mo", "Mo", "Mo", "Mo", "Mo", "Mo", "Mo", "Mo", "Mo", "Mo", "Mo", "Mo", "Mo", "Mo", "Mo", "Mo", "Mo", "Mo", "Mo", "Mo", "Mo", "Mo", "Mo", "Mo", "Mo", "Mo", "Mo", "Mo", "Mo", "Mo", "Mo", "Mo", "Mo", "Mo", "Mo", "Mo", "Mo", "Mo", "Mo"], "cell": [[9.4533, 0.0, 0.0], [0.0, 9.964653, 0.0], [0.0, 0.0, 18.447028]], "positions": [[1.549627, 3.236791, 14.527848], [3.218621, 1.239711, 15.446762], [3.214892, 4.254058, 16.449068], [1.64476, 2.245634, 17.451016], [0.062386, 0.267398, 18.427441], [3.221509, 3.242083, 0.977213], [1.639408, 1.272388, 1.995021], [1.564734, 4.260373, 2.90688], [3.501149, 2.245753, 4.098546], [1.968191, 0.290351, 13.334997], [2.386757, 3.236791, 12.142147], [0.717762, 1.239711, 11.223232], [3.871615, 4.255378, 10.223007], [2.291623, 2.245634, 9.218979], [0.721871, 0.263162, 8.234279], [3.857191, 3.249027, 7.254129], [2.296975, 1.272388, 6.227945], [2.371649, 4.260373, 5.316087], [3.12322, 8.219675, 14.532666], [4.794383, 6.224109, 15.442779], [4.78944, 9.23277, 16.451284], [3.218692, 7.22711, 17.454514], [1.647719, 5.248732, 18.426615], [4.791515, 8.200445, 0.977042], [3.223149, 6.242757, 1.995538], [3.121385, 9.227613, 2.91711], [5.110547, 7.188748, 4.104286], [3.541921, 5.27271, 13.333964], [3.960096, 8.219335, 12.138773], [2.290554, 6.223538, 11.225993], [5.449201, 9.232505, 10.222996], [3.864697, 7.231417, 9.217075], [2.288665, 5.248732, 8.24338], [5.444663, 8.200286, 7.25054], [3.861496, 6.256842, 6.235698], [3.982278, 9.248705, 5.303585], [4.694377, 3.236921, 14.525951], [6.370893, 1.241916, 15.433591], [6.36573, 4.252186, 16.444897], [4.796138, 2.248562, 17.432818], [3.214513, 0.263162, 18.435716], [6.3723, 3.239691, 0.961287], [4.750937, 1.235827, 1.925197], [4.689796, 4.26019, 2.9172], [6.694841, 2.068699, 4.111483], [5.116779, 0.28441, 13.333262], [5.539575, 3.238821, 12.150688], [3.865046, 1.240647, 11.22715], [7.023952, 4.252186, 10.225097], [5.445386, 2.254491, 9.255111], [3.873998, 0.267398, 8.242554], [7.017382, 3.239691, 7.261679], [5.408579, 1.243474, 6.379423], [5.454625, 4.322621, 5.364985], [6.273467, 8.216971, 14.527192], [7.949427, 6.226221, 15.439093], [7.94048, 9.232505, 16.446998], [6.370696, 7.220355, 17.446757], [4.795949, 5.242839, 18.421434], [7.945019, 8.200286, 0.972426], [6.372199, 6.234762, 1.984735], [6.276915, 9.16902, 2.885881], [8.279136, 7.188748, 4.118681], [6.694841, 5.273862, 13.334997], [7.116217, 8.216971, 12.142803], [5.440256, 6.226221, 11.230901], [8.600242, 9.23277, 10.21871], [7.018988, 7.220355, 9.223238], [5.441281, 5.244873, 8.26077], [8.598167, 8.200445, 7.245924], [7.017483, 6.234762, 6.238231], [7.112768, 9.16902, 5.337086], [7.850109, 3.238821, 14.519307], [0.071337, 1.240647, 15.442843], [0.064766, 4.255378, 16.446987], [7.944298, 2.254491, 17.414884], [6.361223, 0.255754, 18.4042], [0.079191, 3.249027, 0.968837], [7.981104, 1.243474, 1.843542], [7.935059, 4.322621, 2.857982], [0.435234, 2.245753, 4.124421], [8.272903, 0.28441, 13.336733], [8.695307, 3.236921, 12.144044], [7.018789, 1.241916, 11.236403], [0.72149, 4.254058, 10.220926], [8.593546, 2.248562, 9.237177], [7.02846, 0.255754, 8.265795], [0.714873, 3.242083, 7.245753], [8.638745, 1.235827, 6.297769], [8.699887, 4.26019, 5.305767], [-0.023712, 8.219335, 14.531222], [1.645828, 6.223538, 15.444001], [1.641072, 9.231159, 16.439698], [0.071687, 7.231417, 17.45292], [7.948403, 5.244873, 18.409225], [1.642352, 8.235009, 0.982887], [0.074886, 6.256842, 1.987268], [-0.045895, 9.248705, 2.919382], [1.968191, 7.204335, 4.111483], [0.394462, 5.27271, 13.336031], [0.813164, 8.219675, 12.137329], [8.595299, 6.224109, 11.227215], [2.29531, 9.231159, 10.230296], [0.717691, 7.22711, 9.215481], [8.593735, 5.242839, 8.248561], [2.294029, 8.235009, 7.240079], [0.713234, 6.242757, 6.227428], [0.814999, 9.227613, 5.305857]]}, "relaxed_by_dft_angstrom": {"symbols": ["Mo", "Mo", "Mo", "Mo", "Mo", "Mo", "Mo", "Mo", "Mo", "Mo", "Mo", "Mo", "Mo", "Mo", "Mo", "Mo", "Mo", "Mo", "Mo", "Mo", "Mo", "Mo", "Mo", "Mo", "Mo", "Mo", "Mo", "Mo", "Mo", "Mo", "Mo", "Mo", "Mo", "Mo", "Mo", "Mo", "Mo", "Mo", "Mo", "Mo", "Mo", "Mo", "Mo", "Mo", "Ca", "Mo", "Mo", "Mo", "Mo", "Mo", "Mo", "Mo", "Mo", "Mo", "Mo", "Mo", "Mo", "Mo", "Mo", "Mo", "Mo", "Mo", "Mo", "Mo", "Mo", "Mo", "Mo", "Mo", "Mo", "Mo", "Mo", "Mo", "Mo", "Mo", "Mo", "Mo", "Mo", "Mo", "Mo", "Mo", "Mo", "Mo", "Mo", "Mo", "Mo", "Mo", "Mo", "Mo", "Mo", "Mo", "Mo", "Mo", "Mo", "Mo", "Mo", "Mo", "Mo", "Mo", "Mo", "Mo", "Mo", "Mo", "Mo", "Mo", "Mo", "Mo", "Mo", "Mo"], "cell": [[9.4533, 0.0, 0.0], [0.0, 9.964653, 0.0], [0.0, 0.0, 18.447028]], "positions": [[1.542385, 3.235682, 14.522812], [3.218414, 1.236102, 15.449937], [3.20663, 4.251689, 16.446396], [1.636093, 2.245077, 17.44865], [0.055707, 0.267923, 18.427796], [3.209067, 3.239442, 0.975799], [1.639349, 1.275913, 1.995885], [1.551597, 4.260714, 2.909719], [3.490134, 2.236042, 4.099992], [1.968191, 0.291022, 13.334997], [2.393997, 3.235682, 12.147182], [0.717968, 1.236102, 11.220057], [3.878065, 4.25339, 10.224582], [2.300289, 2.245077, 9.221344], [0.727116, 0.262172, 8.234088], [3.873403, 3.245722, 7.249685], [2.297034, 1.275913, 6.227082], [2.384785, 4.260714, 5.313247], [3.111893, 8.219747, 14.530458], [4.792159, 6.222517, 15.442486], [4.782806, 9.230504, 16.448939], [3.210637, 7.22523, 17.454524], [1.638449, 5.243491, 18.427476], [4.784871, 8.196873, 0.977379], [3.218956, 6.240751, 1.990941], [3.122309, 9.229221, 2.916332], [5.100882, 7.204375, 4.099536], [3.543515, 5.273255, 13.335046], [3.970138, 8.220016, 12.143015], [2.293041, 6.220608, 11.227423], [5.45745, 9.231717, 10.225382], [3.874317, 7.229455, 9.215977], [2.297933, 5.243491, 8.242519], [5.452474, 8.200829, 7.247387], [3.869615, 6.252206, 6.236864], [3.981363, 9.26261, 5.301357], [4.687298, 3.236003, 14.521625], [6.370132, 1.241221, 15.433593], [6.358565, 4.251449, 16.442381], [4.790589, 2.248019, 17.433602], [3.209267, 0.262172, 18.435907], [6.358062, 3.238829, 0.968281], [4.760011, 1.243388, 1.927194], [4.683311, 4.261687, 2.920007], [6.694841, 2.078755, 4.111483], [5.116897, 0.285754, 13.331995], [5.544559, 3.239783, 12.151967], [3.864473, 1.238149, 11.223721], [7.031118, 4.251449, 10.227613], [5.454652, 2.253754, 9.252379], [3.880676, 0.267923, 8.242198], [7.031621, 3.238829, 7.254686], [5.417175, 1.240244, 6.372764], [5.46033, 4.335064, 5.362019], [6.265114, 8.217004, 14.525076], [7.947756, 6.225395, 15.438417], [7.932233, 9.231717, 16.444612], [6.362702, 7.218355, 17.445901], [4.788808, 5.241486, 18.41939], [7.937209, 8.200829, 0.975579], [6.36649, 6.238579, 1.99123], [6.269509, 9.177437, 2.883743], [8.288801, 7.204375, 4.123431], [6.694841, 5.269464, 13.334997], [7.124569, 8.217004, 12.144918], [5.441927, 6.225395, 11.231577], [8.606877, 9.230504, 10.221056], [7.026981, 7.218355, 9.224093], [5.448215, 5.244725, 8.262887], [8.604812, 8.196873, 7.245588], [7.023193, 6.238579, 6.231737], [7.120174, 9.177437, 5.339224], [7.845124, 3.239783, 14.518027], [0.07191, 1.238149, 15.446273], [0.058318, 4.25339, 16.445412], [7.935031, 2.253754, 17.417616], [6.357081, 0.251315, 18.402853], [0.06298, 3.245722, 0.973282], [7.972508, 1.240244, 1.850202], [7.929353, 4.335064, 2.860948], [0.446249, 2.236042, 4.122975], [8.272786, 0.285754, 13.337999], [8.702385, 3.236003, 12.14837], [7.019551, 1.241221, 11.236401], [0.729753, 4.251689, 10.223599], [8.599093, 2.248019, 9.236392], [7.032602, 0.251315, 8.267141], [0.727316, 3.239442, 7.247167], [8.629672, 1.243388, 6.295772], [8.706372, 4.261687, 5.302959], [-0.033755, 8.220016, 14.52698], [1.643341, 6.220608, 15.442571], [1.633459, 9.231136, 16.43953], [0.062066, 7.229455, 17.454017], [7.941468, 5.244725, 18.407107], [1.632251, 8.229771, 0.98793], [0.066768, 6.252206, 1.986102], [-0.04498, 9.26261, 2.921609], [1.968191, 7.205914, 4.111483], [0.392868, 5.273255, 13.334949], [0.82449, 8.219747, 12.139536], [8.597524, 6.222517, 11.227508], [2.302923, 9.231136, 10.230464], [0.725746, 7.22523, 9.215471], [8.600875, 5.241486, 8.250605], [2.304132, 8.229771, 7.235036], [0.717427, 6.240751, 6.232026], [0.814074, 9.229221, 5.306635]]}}, {"cell": "Σ5(310) tilt boundary with one Ca", "site": "in place of one Mo, 0.2 Å from site 2, with like sites only 2.54 Å apart, 13 neighbours at 2.57–3.29 Å and the next at 3.69", "energy_from_the_grain_eV": -0.626, "k_mesh": [4, 3, 2], "energy_eV": -533330.5600064659, "stress_GPa": [[2.5253, -0.2094, 0.0103], [-0.2094, 1.0513, 0.4322], [0.0103, 0.4322, -0.7584]], "total_site_moment_bohr_magnetons": 0.0, "start_made_by": "relaxation in the learned potential PET-OMat", "start_angstrom": {"symbols": ["Mo", "Mo", "Mo", "Mo", "Mo", "Mo", "Mo", "Mo", "Mo", "Mo", "Mo", "Mo", "Mo", "Mo", "Mo", "Mo", "Mo", "Mo", "Mo", "Mo", "Mo", "Mo", "Mo", "Mo", "Mo", "Mo", "Mo", "Mo", "Mo", "Mo", "Mo", "Mo", "Mo", "Mo", "Mo", "Mo", "Mo", "Mo", "Mo", "Mo", "Mo", "Mo", "Mo", "Mo", "Mo", "Mo", "Mo", "Mo", "Mo", "Mo", "Mo", "Mo", "Mo", "Mo", "Mo", "Mo", "Mo", "Mo", "Mo", "Mo", "Mo", "Ca", "Mo", "Mo", "Mo", "Mo", "Mo", "Mo", "Mo", "Mo", "Mo", "Mo", "Mo", "Mo", "Mo", "Mo", "Mo", "Mo", "Mo", "Mo", "Mo", "Mo", "Mo", "Mo", "Mo", "Mo", "Mo", "Mo", "Mo", "Mo", "Mo", "Mo", "Mo", "Mo", "Mo", "Mo", "Mo", "Mo", "Mo", "Mo", "Mo", "Mo", "Mo", "Mo", "Mo", "Mo", "Mo", "Mo"], "cell": [[9.4533, 0.0, 0.0], [0.0, 9.964653, 0.0], [0.0, 0.0, 18.447028]], "positions": [[1.54794, 3.249737, 14.525831], [3.214818, 1.262927, 15.429215], [3.209145, 4.280688, 16.448558], [1.635249, 2.271429, 17.440154], [0.058073, 0.296424, 18.415738], [3.21164, 3.264973, 0.969164], [1.635626, 1.297265, 1.974883], [1.549841, 4.269451, 2.912808], [3.569602, 2.177947, 4.103677], [1.967364, 0.287578, 13.32869], [2.394905, 3.221077, 12.140014], [0.720994, 1.220826, 11.216075], [3.87806, 4.224531, 10.2178], [2.300568, 2.214164, 9.209406], [0.728806, 0.236659, 8.236385], [3.874477, 3.194089, 7.241007], [2.302672, 1.22733, 6.21124], [2.395023, 4.214346, 5.306942], [3.123525, 8.23288, 14.534941], [4.790118, 6.244383, 15.441626], [4.784751, 9.264081, 16.432977], [3.213798, 7.253646, 17.457683], [1.633142, 5.289974, 18.420703], [4.752052, 8.239983, 0.931783], [3.222621, 6.265008, 1.992377], [3.052019, 9.250322, 2.921423], [5.094254, 6.981974, 4.194348], [3.541429, 5.274007, 13.334843], [3.969516, 8.20514, 12.147451], [2.29161, 6.204699, 11.217146], [5.454184, 9.211539, 10.223308], [3.875657, 7.198865, 9.229788], [2.299, 5.210548, 8.244432], [5.445551, 8.179232, 7.269932], [3.867682, 6.204875, 6.263896], [3.942747, 9.153954, 5.329592], [4.697293, 3.257429, 14.516851], [6.366552, 1.261179, 15.438594], [6.362814, 4.278516, 16.442309], [4.78808, 2.28125, 17.410176], [3.202953, 0.290913, 18.407211], [6.369387, 3.288301, 0.963924], [4.731655, 1.384094, 1.872583], [4.701222, 4.274142, 2.915751], [6.728814, 2.328958, 4.114681], [5.118482, 0.290323, 13.326406], [5.545256, 3.220493, 12.136299], [3.869173, 1.222472, 11.215921], [7.032631, 4.223808, 10.218117], [5.452024, 2.211795, 9.209332], [3.878865, 0.232193, 8.237598], [7.032347, 3.194461, 7.245561], [5.454109, 1.220732, 6.204464], [5.518005, 4.212073, 5.333258], [6.274188, 8.234779, 14.525934], [7.938487, 6.244974, 15.443076], [7.933576, 9.264503, 16.437933], [6.365173, 7.25794, 17.443887], [4.789511, 5.265641, 18.423499], [7.956057, 8.250018, 0.951775], [6.366533, 6.291851, 1.970728], [6.181268, 9.396998, 3.090609], [8.31137, 7.173073, 4.147545], [6.696255, 5.270471, 13.330544], [7.122853, 8.202778, 12.143547], [5.441925, 6.204212, 11.226431], [8.608758, 9.208861, 10.219567], [7.02791, 7.192802, 9.23183], [5.453785, 5.206559, 8.252527], [8.606283, 8.185449, 7.260629], [7.022202, 6.183289, 6.246098], [7.14471, 9.140433, 5.48174], [7.852039, 3.25456, 14.521028], [0.062548, 1.261677, 15.431783], [0.060791, 4.280737, 16.450247], [7.941463, 2.279468, 17.427976], [6.361993, 0.292435, 18.427476], [0.064614, 3.269381, 0.98031], [7.989663, 1.372631, 1.946147], [7.850528, 4.314149, 2.912071], [0.413164, 2.210927, 4.111895], [8.272848, 0.284255, 13.328374], [8.698006, 3.216545, 12.13745], [7.02224, 1.223755, 11.225266], [0.728703, 4.222124, 10.214256], [8.603324, 2.215065, 9.211308], [7.027712, 0.239249, 8.264239], [0.728461, 3.204007, 7.231169], [8.604225, 1.233271, 6.224285], [8.694532, 4.232206, 5.316005], [-0.025979, 8.230657, 14.538195], [1.638084, 6.240277, 15.422899], [1.632328, 9.256548, 16.452231], [0.05751, 7.257459, 17.465223], [7.934214, 5.27162, 18.42456], [1.632738, 8.249407, 0.986147], [0.069545, 6.2745, 1.989965], [-0.004296, 9.261986, 2.890103], [1.97294, 7.176539, 4.117818], [0.393713, 5.268388, 13.334012], [0.821257, 8.203409, 12.148687], [8.596232, 6.202753, 11.224243], [2.303507, 9.210242, 10.219384], [0.731807, 7.193719, 9.232279], [8.605482, 5.214858, 8.243964], [2.293886, 8.190199, 7.244323], [0.725699, 6.212641, 6.23647], [0.809284, 9.202848, 5.307583]]}, "relaxed_by_dft_angstrom": {"symbols": ["Mo", "Mo", "Mo", "Mo", "Mo", "Mo", "Mo", "Mo", "Mo", "Mo", "Mo", "Mo", "Mo", "Mo", "Mo", "Mo", "Mo", "Mo", "Mo", "Mo", "Mo", "Mo", "Mo", "Mo", "Mo", "Mo", "Mo", "Mo", "Mo", "Mo", "Mo", "Mo", "Mo", "Mo", "Mo", "Mo", "Mo", "Mo", "Mo", "Mo", "Mo", "Mo", "Mo", "Mo", "Mo", "Mo", "Mo", "Mo", "Mo", "Mo", "Mo", "Mo", "Mo", "Mo", "Mo", "Mo", "Mo", "Mo", "Mo", "Mo", "Mo", "Ca", "Mo", "Mo", "Mo", "Mo", "Mo", "Mo", "Mo", "Mo", "Mo", "Mo", "Mo", "Mo", "Mo", "Mo", "Mo", "Mo", "Mo", "Mo", "Mo", "Mo", "Mo", "Mo", "Mo", "Mo", "Mo", "Mo", "Mo", "Mo", "Mo", "Mo", "Mo", "Mo", "Mo", "Mo", "Mo", "Mo", "Mo", "Mo", "Mo", "Mo", "Mo", "Mo", "Mo", "Mo", "Mo", "Mo"], "cell": [[9.4533, 0.0, 0.0], [0.0, 9.964653, 0.0], [0.0, 0.0, 18.447028]], "positions": [[1.546751, 3.248469, 14.524592], [3.215409, 1.264397, 15.431871], [3.206955, 4.279948, 16.447372], [1.636718, 2.267727, 17.441764], [0.062313, 0.292298, 18.41209], [3.212705, 3.262799, 0.972867], [1.64404, 1.294271, 1.976224], [1.552451, 4.265715, 2.911827], [3.577691, 2.185705, 4.103005], [1.963476, 0.291184, 13.325884], [2.39192, 3.226369, 12.141414], [0.714373, 1.220528, 11.217299], [3.877426, 4.225384, 10.219425], [2.300945, 2.213702, 9.210643], [0.724803, 0.237933, 8.239698], [3.878931, 3.197118, 7.237911], [2.299644, 1.231122, 6.217162], [2.397148, 4.222205, 5.300024], [3.124727, 8.236328, 14.53763], [4.792814, 6.245184, 15.44218], [4.781587, 9.266135, 16.428115], [3.213239, 7.253397, 17.457396], [1.634717, 5.288743, 18.419749], [4.747794, 8.239571, 0.930507], [3.22193, 6.265303, 1.988006], [3.056487, 9.251221, 2.927696], [5.094356, 7.011088, 4.217494], [3.534839, 5.277911, 13.336199], [3.97577, 8.200407, 12.153395], [2.289859, 6.201227, 11.212375], [5.454747, 9.21349, 10.226371], [3.875233, 7.200763, 9.228942], [2.296937, 5.210552, 8.246889], [5.448417, 8.185797, 7.265389], [3.866428, 6.198806, 6.268197], [3.921321, 9.148475, 5.341638], [4.694139, 3.259216, 14.512695], [6.368054, 1.263299, 15.434906], [6.360628, 4.275585, 16.437972], [4.787421, 2.27632, 17.412129], [3.203655, 0.288526, 18.410236], [6.365555, 3.28283, 0.965219], [4.743634, 1.380263, 1.889615], [4.711468, 4.275987, 2.915452], [6.742246, 2.303487, 4.110185], [5.113643, 0.292661, 13.325718], [5.542578, 3.224037, 12.13429], [3.863499, 1.221052, 11.219983], [7.032042, 4.223321, 10.218203], [5.451593, 2.21256, 9.210827], [3.877528, 0.235693, 8.243287], [7.03672, 3.196727, 7.241429], [5.447122, 1.22656, 6.211197], [5.531144, 4.21798, 5.328357], [6.272244, 8.234265, 14.521626], [7.940281, 6.246884, 15.44397], [7.928421, 9.266899, 16.432981], [6.362453, 7.252759, 17.443426], [4.790871, 5.2616, 18.422217], [7.94921, 8.248248, 0.947634], [6.370924, 6.289293, 1.970612], [6.207943, 9.382512, 3.080624], [8.320402, 7.166382, 4.143266], [6.690471, 5.269071, 13.331116], [7.128359, 8.202045, 12.146841], [5.440558, 6.2045, 11.223753], [8.609332, 9.205221, 10.221316], [7.025552, 7.195279, 9.2282], [5.453602, 5.210198, 8.253203], [8.602981, 8.189357, 7.250078], [7.018665, 6.188682, 6.249824], [7.133265, 9.158262, 5.473069], [7.848822, 3.256044, 14.517395], [0.066673, 1.262581, 15.43074], [0.058558, 4.276953, 16.450603], [7.94043, 2.277373, 17.42724], [6.364639, 0.287487, 18.424661], [0.063888, 3.26527, 0.978596], [7.997721, 1.362559, 1.940717], [7.847549, 4.314631, 2.911109], [0.420183, 2.22129, 4.116445], [8.268996, 0.285581, 13.327027], [8.696329, 3.215801, 12.134819], [7.01726, 1.222316, 11.226559], [0.727383, 4.222314, 10.213291], [8.601847, 2.213873, 9.210467], [7.027269, 0.241401, 8.266014], [0.730241, 3.202782, 7.224529], [8.601434, 1.232058, 6.212814], [8.689138, 4.239086, 5.311515], [-0.029166, 8.231765, 14.538729], [1.640399, 6.24518, 15.417907], [1.629996, 9.255336, 16.453548], [0.057353, 7.254178, 17.462226], [7.933623, 5.268659, 18.42307], [1.630837, 8.249042, 0.987223], [0.070983, 6.271309, 1.987261], [-0.011132, 9.256909, 2.900035], [1.982893, 7.178406, 4.12171], [0.384898, 5.262319, 13.333518], [0.827197, 8.200647, 12.156723], [8.594015, 6.19828, 11.221878], [2.304535, 9.209094, 10.225665], [0.729218, 7.194533, 9.233227], [8.602968, 5.216182, 8.241732], [2.292522, 8.192662, 7.248613], [0.727163, 6.211556, 6.240518], [0.814007, 9.204519, 5.309327]]}}, {"cell": "Σ5(310) tilt boundary with one Ca", "site": "in place of one Mo, 0.2 Å from site 3, 13 neighbours at 2.69–3.34 Å and the next at 3.74", "energy_from_the_grain_eV": -0.265, "k_mesh": [4, 3, 2], "energy_eV": -533330.2076016074, "stress_GPa": [[2.1284, 0.0696, 0.0723], [0.0696, 0.8937, -0.2695], [0.0723, -0.2695, -0.4776]], "total_site_moment_bohr_magnetons": 0.0, "start_made_by": "relaxation in the learned potential PET-OMat", "start_angstrom": {"symbols": ["Mo", "Mo", "Mo", "Mo", "Mo", "Mo", "Mo", "Mo", "Mo", "Mo", "Mo", "Mo", "Mo", "Mo", "Mo", "Mo", "Mo", "Mo", "Mo", "Mo", "Mo", "Mo", "Mo", "Mo", "Mo", "Mo", "Mo", "Mo", "Mo", "Mo", "Mo", "Mo", "Mo", "Mo", "Mo", "Mo", "Mo", "Mo", "Mo", "Mo", "Mo", "Mo", "Ca", "Mo", "Mo", "Mo", "Mo", "Mo", "Mo", "Mo", "Mo", "Mo", "Mo", "Mo", "Mo", "Mo", "Mo", "Mo", "Mo", "Mo", "Mo", "Mo", "Mo", "Mo", "Mo", "Mo", "Mo", "Mo", "Mo", "Mo", "Mo", "Mo", "Mo", "Mo", "Mo", "Mo", "Mo", "Mo", "Mo", "Mo", "Mo", "Mo", "Mo", "Mo", "Mo", "Mo", "Mo", "Mo", "Mo", "Mo", "Mo", "Mo", "Mo", "Mo", "Mo", "Mo", "Mo", "Mo", "Mo", "Mo", "Mo", "Mo", "Mo", "Mo", "Mo", "Mo", "Mo", "Mo"], "cell": [[9.4533, 0.0, 0.0], [0.0, 9.964653, 0.0], [0.0, 0.0, 18.447028]], "positions": [[1.545434, 3.223284, 14.523388], [3.221948, 1.229176, 15.438293], [3.213923, 4.23451, 16.434598], [1.644702, 2.22486, 17.449605], [0.066325, 0.247471, 18.426965], [3.188706, 3.260893, 0.957872], [1.63038, 1.246857, 1.989179], [1.540039, 4.249967, 2.914169], [3.456724, 2.340785, 4.245156], [1.967953, 0.283341, 13.336585], [2.38506, 3.241333, 12.13648], [0.715437, 1.250048, 11.225907], [3.871742, 4.266851, 10.220804], [2.292905, 2.257349, 9.220989], [0.713679, 0.275642, 8.242437], [3.872163, 3.264112, 7.262039], [2.28105, 1.290669, 6.247901], [2.365335, 4.278554, 5.335451], [3.122926, 8.208012, 14.522831], [4.795034, 6.208376, 15.437555], [4.790058, 9.217334, 16.448365], [3.222837, 7.195792, 17.439892], [1.643875, 5.215119, 18.42263], [4.799485, 8.191591, 0.978834], [3.212109, 6.228268, 1.97632], [3.024945, 9.109709, 2.937137], [5.116974, 7.198463, 4.112656], [3.543594, 5.267017, 13.330092], [3.959322, 8.226315, 12.132146], [2.291796, 6.234874, 11.22551], [5.446042, 9.247009, 10.208265], [3.867889, 7.2438, 9.210589], [2.292362, 5.265881, 8.249516], [5.444459, 8.24553, 7.223416], [3.863116, 6.272724, 6.232633], [3.954161, 9.26366, 5.285938], [4.699151, 3.219837, 14.527149], [6.370776, 1.229169, 15.436014], [6.363712, 4.234191, 16.431953], [4.795753, 2.222135, 17.466143], [3.197136, 0.223984, 18.407969], [6.403506, 3.266947, 0.951121], [4.819278, 1.226854, 2.209782], [4.686672, 4.298559, 2.908849], [6.825716, 2.308551, 4.2085], [5.118175, 0.28439, 13.331696], [5.535456, 3.242135, 12.132095], [3.867482, 1.250827, 11.221443], [7.020739, 4.266578, 10.218645], [5.444162, 2.257279, 9.208797], [3.867852, 0.279101, 8.233019], [7.019536, 3.265084, 7.249507], [5.440614, 1.297786, 6.209622], [5.538739, 4.282358, 5.315098], [6.272531, 8.207268, 14.522207], [7.946696, 6.208539, 15.442812], [7.941843, 9.217894, 16.44978], [6.368288, 7.194572, 17.439197], [4.791976, 5.229114, 18.41634], [7.961893, 8.180052, 0.951705], [6.366885, 6.216966, 1.97493], [6.415951, 9.073682, 2.906584], [8.278504, 7.192833, 4.103941], [6.694537, 5.266923, 13.329977], [7.109217, 8.22676, 12.131709], [5.442047, 6.236694, 11.222164], [8.596076, 9.245929, 10.210024], [7.016394, 7.24409, 9.209066], [5.443204, 5.26547, 8.24035], [8.595143, 8.238463, 7.231479], [7.013647, 6.269095, 6.22791], [7.113813, 9.262978, 5.299682], [7.84924, 3.223708, 14.5231], [0.069789, 1.224112, 15.447552], [0.063357, 4.228734, 16.449555], [7.947887, 2.221163, 17.449143], [6.396968, 0.221585, 18.396342], [0.071056, 3.216723, 0.985393], [7.965889, 1.243832, 2.003795], [7.861918, 4.253279, 2.904754], [0.409126, 2.201828, 4.110566], [8.268558, 0.283821, 13.335308], [8.686668, 3.24225, 12.135172], [7.017284, 1.250956, 11.22126], [0.718988, 4.265079, 10.219886], [8.591123, 2.257845, 9.220484], [7.014329, 0.282825, 8.231112], [0.710463, 3.25586, 7.257074], [8.598806, 1.28306, 6.249029], [8.702995, 4.271152, 5.311387], [-0.03293, 8.203231, 14.507998], [1.643452, 6.210706, 15.443518], [1.643515, 9.219734, 16.454226], [0.069494, 7.215216, 17.435769], [7.938469, 5.208336, 18.419898], [1.642316, 8.189943, 0.964389], [0.065978, 6.224104, 1.983484], [-0.005735, 9.214584, 2.897892], [1.950346, 7.157967, 4.119837], [0.392184, 5.266306, 13.332012], [0.808425, 8.225439, 12.133867], [8.592349, 6.235585, 11.225087], [2.296362, 9.245916, 10.2104], [0.715512, 7.243672, 9.219422], [8.59193, 5.264897, 8.242431], [2.295026, 8.241037, 7.230735], [0.698736, 6.272589, 6.25772], [0.806306, 9.243454, 5.303132]]}, "relaxed_by_dft_angstrom": {"symbols": ["Mo", "Mo", "Mo", "Mo", "Mo", "Mo", "Mo", "Mo", "Mo", "Mo", "Mo", "Mo", "Mo", "Mo", "Mo", "Mo", "Mo", "Mo", "Mo", "Mo", "Mo", "Mo", "Mo", "Mo", "Mo", "Mo", "Mo", "Mo", "Mo", "Mo", "Mo", "Mo", "Mo", "Mo", "Mo", "Mo", "Mo", "Mo", "Mo", "Mo", "Mo", "Mo", "Ca", "Mo", "Mo", "Mo", "Mo", "Mo", "Mo", "Mo", "Mo", "Mo", "Mo", "Mo", "Mo", "Mo", "Mo", "Mo", "Mo", "Mo", "Mo", "Mo", "Mo", "Mo", "Mo", "Mo", "Mo", "Mo", "Mo", "Mo", "Mo", "Mo", "Mo", "Mo", "Mo", "Mo", "Mo", "Mo", "Mo", "Mo", "Mo", "Mo", "Mo", "Mo", "Mo", "Mo", "Mo", "Mo", "Mo", "Mo", "Mo", "Mo", "Mo", "Mo", "Mo", "Mo", "Mo", "Mo", "Mo", "Mo", "Mo", "Mo", "Mo", "Mo", "Mo", "Mo", "Mo", "Mo"], "cell": [[9.4533, 0.0, 0.0], [0.0, 9.964653, 0.0], [0.0, 0.0, 18.447028]], "positions": [[1.54341, 3.229009, 14.520881], [3.225546, 1.229707, 15.433275], [3.212383, 4.23365, 16.429206], [1.642346, 2.226328, 17.444704], [0.068088, 0.252425, 18.428412], [3.181277, 3.266404, 0.954831], [1.64238, 1.250393, 1.985694], [1.534877, 4.243348, 2.913096], [3.457262, 2.32555, 4.24509], [1.966449, 0.281129, 13.3367], [2.386304, 3.238902, 12.137148], [0.714221, 1.248284, 11.226438], [3.872226, 4.262037, 10.220117], [2.29468, 2.255818, 9.216813], [0.716211, 0.275618, 8.242399], [3.87763, 3.259096, 7.253584], [2.27612, 1.28832, 6.243276], [2.376122, 4.280857, 5.333426], [3.121779, 8.206469, 14.521895], [4.79719, 6.209889, 15.436053], [4.786965, 9.217137, 16.444397], [3.225939, 7.197675, 17.440207], [1.641123, 5.215703, 18.419026], [4.792845, 8.196886, 0.978415], [3.216866, 6.23065, 1.97633], [3.036195, 9.122116, 2.94508], [5.116795, 7.181751, 4.123478], [3.544781, 5.263969, 13.325926], [3.959619, 8.22718, 12.136102], [2.289879, 6.233512, 11.225687], [5.447229, 9.243983, 10.208993], [3.86807, 7.24104, 9.213021], [2.291135, 5.261954, 8.249337], [5.44945, 8.240147, 7.227192], [3.86262, 6.274472, 6.240537], [3.952584, 9.245669, 5.282411], [4.697139, 3.221036, 14.526357], [6.375455, 1.230426, 15.430837], [6.361386, 4.235651, 16.427012], [4.795369, 2.221409, 17.466036], [3.194399, 0.224929, 18.402439], [6.393542, 3.267766, 0.950416], [4.824741, 1.230165, 2.208364], [4.695322, 4.300275, 2.905373], [6.825613, 2.295416, 4.222361], [5.119948, 0.28123, 13.330278], [5.53614, 3.239437, 12.134244], [3.866447, 1.247222, 11.220657], [7.022092, 4.263727, 10.220897], [5.446271, 2.256375, 9.208793], [3.869697, 0.278598, 8.230006], [7.022272, 3.262592, 7.246194], [5.434051, 1.287256, 6.205427], [5.534718, 4.284457, 5.312385], [6.270414, 8.208614, 14.522524], [7.947336, 6.210464, 15.445845], [7.938415, 9.217375, 16.451605], [6.369136, 7.193685, 17.439388], [4.793634, 5.230424, 18.413513], [7.956045, 8.181871, 0.962609], [6.369472, 6.222522, 1.972604], [6.406383, 9.088923, 2.918912], [8.261601, 7.202415, 4.096932], [6.695968, 5.267698, 13.328924], [7.111194, 8.230413, 12.136413], [5.439822, 6.23528, 11.224223], [8.594986, 9.245097, 10.212825], [7.018161, 7.241557, 9.212376], [5.44403, 5.263274, 8.242681], [8.599642, 8.236772, 7.236658], [7.013451, 6.268495, 6.233485], [7.127434, 9.262387, 5.303923], [7.844802, 3.226852, 14.520251], [0.074806, 1.225325, 15.450131], [0.059045, 4.230169, 16.444961], [7.947978, 2.224411, 17.444413], [6.40405, 0.222816, 18.39252], [0.068295, 3.221798, 0.982495], [7.963202, 1.247054, 1.998675], [7.853351, 4.253347, 2.908395], [0.401446, 2.216536, 4.120188], [8.267127, 0.288178, 13.340239], [8.689382, 3.242954, 12.136088], [7.016232, 1.25012, 11.21967], [0.719756, 4.264529, 10.221075], [8.594398, 2.256136, 9.219829], [7.014694, 0.281127, 8.233406], [0.714014, 3.259913, 7.253203], [8.59705, 1.284276, 6.249195], [8.703252, 4.277356, 5.312301], [-0.031455, 8.203214, 14.502966], [1.645589, 6.211582, 15.447428], [1.63919, 9.222175, 16.453729], [0.071768, 7.218384, 17.438692], [7.937305, 5.208259, 18.41773], [1.636504, 8.188049, 0.971571], [0.067022, 6.225047, 1.982433], [-0.005911, 9.216503, 2.901889], [1.947669, 7.156387, 4.10954], [0.393106, 5.270732, 13.329744], [0.808285, 8.226221, 12.136731], [8.589374, 6.234979, 11.224909], [2.298162, 9.246103, 10.209876], [0.713422, 7.241248, 9.219805], [8.589755, 5.262767, 8.244441], [2.292762, 8.238785, 7.236177], [0.703072, 6.273185, 6.253629], [0.814942, 9.239966, 5.301114]]}}, {"cell": "clean Σ5(210) tilt boundary", "k_mesh": [4, 5, 2], "energy_eV": -417259.3642981963, "stress_GPa": [[2.1112, -0.0, -0.0], [-0.0, 2.8849, 0.6803], [-0.0, 0.6803, 0.0646]], "total_site_moment_bohr_magnetons": 0.0, "start_made_by": "relaxation in the learned potential PET-OMat", "start_angstrom": {"symbols": ["Mo", "Mo", "Mo", "Mo", "Mo", "Mo", "Mo", "Mo", "Mo", "Mo", "Mo", "Mo", "Mo", "Mo", "Mo", "Mo", "Mo", "Mo", "Mo", "Mo", "Mo", "Mo", "Mo", "Mo", "Mo", "Mo", "Mo", "Mo", "Mo", "Mo", "Mo", "Mo", "Mo", "Mo", "Mo", "Mo", "Mo", "Mo", "Mo", "Mo", "Mo", "Mo", "Mo", "Mo", "Mo", "Mo", "Mo", "Mo", "Mo", "Mo", "Mo", "Mo", "Mo", "Mo", "Mo", "Mo", "Mo", "Mo", "Mo", "Mo", "Mo", "Mo", "Mo", "Mo", "Mo", "Mo", "Mo", "Mo", "Mo", "Mo", "Mo", "Mo", "Mo", "Mo", "Mo", "Mo", "Mo", "Mo", "Mo", "Mo", "Mo", "Mo", "Mo", "Mo"], "cell": [[9.4533, 0.0, 0.0], [0.0, 7.046074, -0.0], [0.0, -3.053299, 20.233088]], "positions": [[2.997783, 3.640136, 15.778866], [1.420515, 1.489416, 16.31053], [2.972782, -0.55738, 17.06934], [1.408091, 4.330616, 17.81642], [2.986838, 2.212335, 18.487894], [1.411616, 0.116367, 19.184777], [2.984653, -1.9943, 19.892651], [1.409103, 5.977842, 0.371061], [2.987166, 3.867176, 1.078935], [1.411288, 1.771207, 1.775817], [2.983641, -0.347074, 2.447291], [1.397232, 4.540922, 3.194372], [2.996065, 2.494126, 3.953182], [1.422233, 0.343406, 4.484846], [1.345103, -1.209489, 15.034734], [1.476311, 3.193314, 13.77445], [9.368434, 0.974636, 13.608447], [1.586668, -1.137845, 12.573951], [9.403434, 3.758377, 11.776877], [1.529087, 1.619054, 11.233586], [9.423526, -0.430827, 10.546249], [1.545776, 4.414369, 9.717463], [9.406837, 2.364488, 9.030125], [1.525684, 0.225165, 8.486834], [0.011118, 5.121387, 7.689761], [1.490684, 3.008906, 6.655264], [9.354061, 0.790228, 6.489261], [2.920653, 5.193031, 5.228978], [6.148883, 3.640136, 15.778866], [4.571615, 1.489416, 16.31053], [6.123882, -0.55738, 17.06934], [4.559191, 4.330616, 17.81642], [6.137938, 2.212335, 18.487894], [4.562716, 0.116367, 19.184777], [6.135753, -1.9943, 19.892651], [4.560203, 5.977842, 0.371061], [6.138266, 3.867176, 1.078935], [4.562388, 1.771207, 1.775817], [6.134741, -0.347074, 2.447291], [4.548332, 4.540922, 3.194372], [6.147165, 2.494126, 3.953182], [4.573333, 0.343406, 4.484846], [4.496203, -1.209489, 15.034734], [4.627411, 3.193314, 13.77445], [3.066234, 0.974636, 13.608447], [4.737768, -1.137845, 12.573951], [3.101234, 3.758377, 11.776877], [4.680187, 1.619054, 11.233586], [3.121326, -0.430827, 10.546249], [4.696876, 4.414369, 9.717463], [3.104637, 2.364488, 9.030125], [4.676784, 0.225165, 8.486834], [3.162218, 5.121387, 7.689761], [4.641784, 3.008906, 6.655264], [3.051861, 0.790228, 6.489261], [6.071753, 5.193031, 5.228978], [9.299983, 3.640136, 15.778866], [7.722715, 1.489416, 16.31053], [9.274982, -0.55738, 17.06934], [7.710291, 4.330616, 17.81642], [9.289038, 2.212335, 18.487894], [7.713816, 0.116367, 19.184777], [9.286853, -1.9943, 19.892651], [7.711303, 5.977842, 0.371061], [9.289366, 3.867176, 1.078935], [7.713488, 1.771207, 1.775817], [9.285841, -0.347074, 2.447291], [7.699432, 4.540922, 3.194372], [9.298265, 2.494126, 3.953182], [7.724433, 0.343406, 4.484846], [7.647303, -1.209489, 15.034734], [7.778511, 3.193314, 13.77445], [6.217334, 0.974636, 13.608447], [7.888868, -1.137845, 12.573951], [6.252334, 3.758377, 11.776877], [7.831287, 1.619054, 11.233586], [6.272426, -0.430827, 10.546249], [7.847976, 4.414369, 9.717463], [6.255737, 2.364488, 9.030125], [7.827884, 0.225165, 8.486834], [6.313318, 5.121387, 7.689761], [7.792884, 3.008906, 6.655264], [6.202961, 0.790228, 6.489261], [9.222853, 5.193031, 5.228978]]}, "relaxed_by_dft_angstrom": {"symbols": ["Mo", "Mo", "Mo", "Mo", "Mo", "Mo", "Mo", "Mo", "Mo", "Mo", "Mo", "Mo", "Mo", "Mo", "Mo", "Mo", "Mo", "Mo", "Mo", "Mo", "Mo", "Mo", "Mo", "Mo", "Mo", "Mo", "Mo", "Mo", "Mo", "Mo", "Mo", "Mo", "Mo", "Mo", "Mo", "Mo", "Mo", "Mo", "Mo", "Mo", "Mo", "Mo", "Mo", "Mo", "Mo", "Mo", "Mo", "Mo", "Mo", "Mo", "Mo", "Mo", "Mo", "Mo", "Mo", "Mo", "Mo", "Mo", "Mo", "Mo", "Mo", "Mo", "Mo", "Mo", "Mo", "Mo", "Mo", "Mo", "Mo", "Mo", "Mo", "Mo", "Mo", "Mo", "Mo", "Mo", "Mo", "Mo", "Mo", "Mo", "Mo", "Mo", "Mo", "Mo"], "cell": [[9.4533, 0.0, 0.0], [0.0, 7.046074, 0.0], [0.0, -3.053299, 20.233088]], "positions": [[2.954539, 3.603822, 15.80185], [1.395892, 1.450351, 16.31299], [2.915157, -0.58458, 17.067866], [1.364966, 4.325785, 17.814678], [2.950247, 2.198098, 18.488725], [1.375812, 0.106427, 19.184645], [2.944017, -1.994581, 19.902513], [1.368467, 5.978123, 0.361198], [2.951362, 3.877115, 1.079066], [1.374697, 1.785444, 1.774987], [2.940516, -0.342243, 2.449033], [1.339607, 4.568123, 3.195846], [2.971442, 2.533191, 3.950722], [1.378989, 0.37972, 4.461862], [1.226199, -1.214053, 15.004457], [1.498674, 3.257589, 13.785637], [9.393061, 1.011698, 13.588055], [1.709827, -1.13447, 12.574357], [9.481789, 3.753177, 11.771745], [1.596245, 1.622353, 11.228971], [9.508416, -0.436899, 10.548384], [1.630666, 4.420441, 9.715327], [9.473995, 2.361189, 9.034741], [1.604039, 0.230365, 8.491966], [0.134277, 5.118012, 7.689355], [1.515311, 2.971844, 6.675657], [9.376424, 0.725953, 6.478075], [2.801749, 5.197595, 5.259254], [6.105639, 3.603822, 15.80185], [4.546992, 1.450351, 16.31299], [6.066257, -0.58458, 17.067866], [4.516066, 4.325785, 17.814678], [6.101347, 2.198098, 18.488725], [4.526912, 0.106427, 19.184645], [6.095117, -1.994581, 19.902513], [4.519567, 5.978123, 0.361198], [6.102462, 3.877115, 1.079066], [4.525797, 1.785444, 1.774987], [6.091616, -0.342243, 2.449033], [4.490707, 4.568123, 3.195846], [6.122542, 2.533191, 3.950722], [4.530089, 0.37972, 4.461862], [4.377299, -1.214053, 15.004457], [4.649774, 3.257589, 13.785637], [3.090861, 1.011698, 13.588055], [4.860927, -1.13447, 12.574357], [3.179589, 3.753177, 11.771745], [4.747345, 1.622353, 11.228971], [3.206216, -0.436899, 10.548384], [4.781766, 4.420441, 9.715327], [3.171795, 2.361189, 9.034741], [4.755139, 0.230365, 8.491966], [3.285377, 5.118012, 7.689355], [4.666411, 2.971844, 6.675657], [3.074224, 0.725953, 6.478075], [5.952849, 5.197595, 5.259254], [9.256739, 3.603822, 15.80185], [7.698092, 1.450351, 16.31299], [9.217357, -0.58458, 17.067866], [7.667166, 4.325785, 17.814678], [9.252447, 2.198098, 18.488725], [7.678012, 0.106427, 19.184645], [9.246217, -1.994581, 19.902513], [7.670667, 5.978123, 0.361198], [9.253562, 3.877115, 1.079066], [7.676897, 1.785444, 1.774987], [9.242716, -0.342243, 2.449033], [7.641807, 4.568123, 3.195846], [9.273642, 2.533191, 3.950722], [7.681189, 0.37972, 4.461862], [7.528399, -1.214053, 15.004457], [7.800874, 3.257589, 13.785637], [6.241961, 1.011698, 13.588055], [8.012027, -1.13447, 12.574357], [6.330689, 3.753177, 11.771745], [7.898445, 1.622353, 11.228971], [6.357316, -0.436899, 10.548384], [7.932866, 4.420441, 9.715327], [6.322895, 2.361189, 9.034741], [7.906239, 0.230365, 8.491966], [6.436477, 5.118012, 7.689355], [7.817511, 2.971844, 6.675657], [6.225324, 0.725953, 6.478075], [9.103949, 5.197595, 5.259254]]}}, {"cell": "Σ5(210) tilt boundary with one Ca", "site": "in place of one Mo, 0.3 Å from site 2, 16 neighbours at 2.94–3.56 Å and the next at 4.55", "energy_from_the_grain_eV": -1.8, "k_mesh": [4, 5, 2], "energy_eV": -414112.36363573617, "stress_GPa": [[0.4484, -0.0136, 0.4793], [-0.0136, 1.057, 0.6483], [0.4793, 0.6483, -1.9128]], "total_site_moment_bohr_magnetons": 0.0, "start_made_by": "relaxation in the learned potential PET-OMat", "start_angstrom": {"symbols": ["Mo", "Mo", "Mo", "Mo", "Mo", "Mo", "Mo", "Mo", "Mo", "Mo", "Mo", "Mo", "Mo", "Mo", "Mo", "Mo", "Mo", "Mo", "Mo", "Mo", "Mo", "Mo", "Mo", "Mo", "Mo", "Mo", "Mo", "Mo", "Mo", "Mo", "Mo", "Mo", "Mo", "Mo", "Mo", "Mo", "Mo", "Mo", "Mo", "Mo", "Mo", "Mo", "Mo", "Mo", "Mo", "Mo", "Mo", "Mo", "Mo", "Mo", "Mo", "Mo", "Mo", "Ca", "Mo", "Mo", "Mo", "Mo", "Mo", "Mo", "Mo", "Mo", "Mo", "Mo", "Mo", "Mo", "Mo", "Mo", "Mo", "Mo", "Mo", "Mo", "Mo", "Mo", "Mo", "Mo", "Mo", "Mo", "Mo", "Mo", "Mo", "Mo", "Mo", "Mo"], "cell": [[9.4533, 0.0, 0.0], [0.0, 7.046074, 0.0], [0.0, -3.053299, 20.233088]], "positions": [[2.974542, 3.622272, 15.804626], [1.416746, 1.468073, 16.316172], [2.950728, -0.564578, 17.06814], [1.394039, 4.346284, 17.810013], [2.980078, 2.217823, 18.480566], [1.407182, 0.126378, 19.173274], [2.976929, -1.97492, 19.894705], [1.403646, 6.006479, 0.336444], [2.990149, 3.898749, 1.051906], [1.412091, 1.812129, 1.761182], [2.979303, -0.340924, 2.430019], [1.378899, 4.606294, 3.126011], [2.959239, 2.528866, 3.869437], [1.397976, 0.417419, 4.44265], [1.291918, -1.211328, 15.02048], [1.487367, 3.243092, 13.802908], [9.372771, 1.002502, 13.638503], [1.634125, -1.150069, 12.594365], [9.44075, 3.733028, 11.799922], [1.552799, 1.605922, 11.255678], [9.454223, -0.463693, 10.573495], [1.569364, 4.398735, 9.762217], [9.427927, 2.332399, 9.070523], [1.555708, 0.203514, 8.525322], [0.043758, 5.072076, 7.680747], [1.479302, 2.917193, 6.797555], [9.367985, 0.646638, 6.490407], [2.662583, 5.229243, 5.259725], [6.124012, 3.622462, 15.804709], [4.567493, 1.466969, 16.315945], [6.1006, -0.564336, 17.067266], [4.545833, 4.341328, 17.814864], [6.130387, 2.217874, 18.480438], [4.556993, 0.124864, 19.176285], [6.125545, -1.974396, 19.893376], [4.552385, 5.99333, 0.35773], [6.126258, 3.899034, 1.051719], [4.558434, 1.798912, 1.764162], [6.125248, -0.33949, 2.42669], [4.534831, 4.579567, 3.231786], [6.197472, 2.527391, 3.865957], [4.557571, 0.361762, 4.445963], [4.437711, -1.208154, 15.021422], [4.63782, 3.250306, 13.80575], [3.070873, 1.005642, 13.619535], [4.788075, -1.152472, 12.591021], [3.140055, 3.739832, 11.805263], [4.702392, 1.605785, 11.265395], [3.152467, -0.454538, 10.596662], [4.724032, 4.406028, 9.740193], [3.100429, 2.322998, 9.090162], [4.711258, 0.229375, 8.527387], [3.101313, 5.157416, 7.77568], [4.642525, 3.066792, 6.462362], [3.045455, 0.591291, 6.482894], [6.261071, 5.243021, 5.243211], [9.275853, 3.623565, 15.802641], [7.718323, 1.468326, 16.31575], [9.252202, -0.561808, 17.060461], [7.697865, 4.346478, 17.809605], [9.282034, 2.217615, 18.479365], [7.707241, 0.126374, 19.172433], [9.278145, -1.971742, 19.886006], [7.701681, 6.006908, 0.335479], [9.285117, 3.899402, 1.058107], [7.705242, 1.81199, 1.759409], [9.279459, -0.312359, 2.427415], [7.695727, 4.605858, 3.122187], [9.305447, 2.574304, 3.961121], [7.719491, 0.421297, 4.44047], [7.586153, -1.210908, 15.019528], [7.788149, 3.244659, 13.802359], [6.2211, 1.005494, 13.616492], [7.941322, -1.149236, 12.594132], [6.288193, 3.739666, 11.803739], [7.852067, 1.606485, 11.255885], [6.303045, -0.45518, 10.594801], [7.87877, 4.398863, 9.761307], [6.302111, 2.323598, 9.087472], [7.867023, 0.203138, 8.526017], [6.43308, 5.150627, 7.765611], [7.811445, 2.917372, 6.798971], [6.238544, 0.589736, 6.484591], [9.185732, 5.16572, 5.255626]]}, "relaxed_by_dft_angstrom": {"symbols": ["Mo", "Mo", "Mo", "Mo", "Mo", "Mo", "Mo", "Mo", "Mo", "Mo", "Mo", "Mo", "Mo", "Mo", "Mo", "Mo", "Mo", "Mo", "Mo", "Mo", "Mo", "Mo", "Mo", "Mo", "Mo", "Mo", "Mo", "Mo", "Mo", "Mo", "Mo", "Mo", "Mo", "Mo", "Mo", "Mo", "Mo", "Mo", "Mo", "Mo", "Mo", "Mo", "Mo", "Mo", "Mo", "Mo", "Mo", "Mo", "Mo", "Mo", "Mo", "Mo", "Mo", "Ca", "Mo", "Mo", "Mo", "Mo", "Mo", "Mo", "Mo", "Mo", "Mo", "Mo", "Mo", "Mo", "Mo", "Mo", "Mo", "Mo", "Mo", "Mo", "Mo", "Mo", "Mo", "Mo", "Mo", "Mo", "Mo", "Mo", "Mo", "Mo", "Mo", "Mo"], "cell": [[9.4533, 0.0, 0.0], [0.0, 7.046074, 0.0], [0.0, -3.053299, 20.233088]], "positions": [[2.95766, 3.63049, 15.797015], [1.396353, 1.476999, 16.314394], [2.924063, -0.561242, 17.064129], [1.371326, 4.346248, 17.806276], [2.960896, 2.220319, 18.476874], [1.392068, 0.127133, 19.172742], [2.961753, -1.981215, 19.890353], [1.389702, 6.001475, 0.338314], [2.972913, 3.89054, 1.045477], [1.401919, 1.804564, 1.759097], [2.973885, -0.34908, 2.434002], [1.39008, 4.593808, 3.133676], [2.948725, 2.517756, 3.874393], [1.398428, 0.395935, 4.446569], [1.247734, -1.207134, 15.023038], [1.483094, 3.237005, 13.799465], [9.382199, 0.996254, 13.650138], [1.691126, -1.151096, 12.605561], [9.45864, 3.730913, 11.797455], [1.571802, 1.600846, 11.260528], [9.482632, -0.463335, 10.581655], [1.58884, 4.395085, 9.779006], [9.445031, 2.329288, 9.065762], [1.563503, 0.198577, 8.530162], [0.063774, 5.081169, 7.706174], [1.49227, 2.941236, 6.823764], [9.370346, 0.690819, 6.490003], [2.688092, 5.221972, 5.264165], [6.107271, 3.629638, 15.796183], [4.546225, 1.47466, 16.311786], [6.074287, -0.560339, 17.062613], [4.523183, 4.341588, 17.812139], [6.110009, 2.220345, 18.475152], [4.53896, 0.124945, 19.175668], [6.110764, -1.978204, 19.88392], [4.537318, 5.993609, 0.354811], [6.113505, 3.893149, 1.041474], [4.546332, 1.789942, 1.757329], [6.123264, -0.341793, 2.417958], [4.531657, 4.563703, 3.218603], [6.198351, 2.515581, 3.85463], [4.563222, 0.358793, 4.452146], [4.398117, -1.204227, 15.026741], [4.636035, 3.242051, 13.800793], [3.084004, 1.001345, 13.641536], [4.845802, -1.149644, 12.602899], [3.158637, 3.739517, 11.809651], [4.72214, 1.600669, 11.268635], [3.181529, -0.451865, 10.605182], [4.743467, 4.406776, 9.737167], [3.115313, 2.318966, 9.100044], [4.714245, 0.228687, 8.516308], [3.073388, 5.180896, 7.804037], [4.651424, 3.09077, 6.457835], [3.040928, 0.623919, 6.472199], [6.311548, 5.268964, 5.193176], [9.257705, 3.632967, 15.798368], [7.699146, 1.477206, 16.313586], [9.226015, -0.554682, 17.056257], [7.675754, 4.346735, 17.804839], [9.26327, 2.219581, 18.477509], [7.690247, 0.128135, 19.168928], [9.264449, -1.973501, 19.879673], [7.687528, 6.004836, 0.33177], [9.272267, 3.896099, 1.059975], [7.692531, 1.804677, 1.749767], [9.276262, -0.319361, 2.426195], [7.698391, 4.589636, 3.106399], [9.305397, 2.582743, 3.966766], [7.732083, 0.414222, 4.436564], [7.549272, -1.205663, 15.024792], [7.785134, 3.240186, 13.796126], [6.228212, 0.995579, 13.62943], [7.995061, -1.151438, 12.609317], [6.30461, 3.735702, 11.799504], [7.870171, 1.594763, 11.257491], [6.334174, -0.461522, 10.594378], [7.895702, 4.393092, 9.776035], [6.321614, 2.317527, 9.083516], [7.874925, 0.181564, 8.524774], [6.448435, 5.137684, 7.747553], [7.839952, 2.937142, 6.815888], [6.241758, 0.602128, 6.479549], [9.181383, 5.170625, 5.262047]]}}, {"cell": "Σ5(210) tilt boundary with one Ca", "site": "in place of one Mo, 0.2 Å from site 3, 12 neighbours at 2.58–3.39 Å and the next at 3.65", "energy_from_the_grain_eV": -1.572, "k_mesh": [4, 5, 2], "energy_eV": -414112.0875893565, "stress_GPa": [[0.9109, -0.0499, 0.589], [-0.0499, 0.9102, 1.0847], [0.589, 1.0847, -2.6984]], "total_site_moment_bohr_magnetons": 0.0, "start_made_by": "relaxation in the learned potential PET-OMat", "start_angstrom": {"symbols": ["Mo", "Mo", "Mo", "Mo", "Mo", "Mo", "Mo", "Mo", "Mo", "Mo", "Mo", "Mo", "Mo", "Mo", "Mo", "Mo", "Mo", "Mo", "Mo", "Mo", "Mo", "Mo", "Mo", "Mo", "Mo", "Mo", "Mo", "Mo", "Mo", "Mo", "Mo", "Mo", "Mo", "Mo", "Mo", "Mo", "Mo", "Mo", "Mo", "Mo", "Mo", "Mo", "Mo", "Mo", "Mo", "Mo", "Mo", "Mo", "Mo", "Mo", "Mo", "Mo", "Mo", "Mo", "Mo", "Ca", "Mo", "Mo", "Mo", "Mo", "Mo", "Mo", "Mo", "Mo", "Mo", "Mo", "Mo", "Mo", "Mo", "Mo", "Mo", "Mo", "Mo", "Mo", "Mo", "Mo", "Mo", "Mo", "Mo", "Mo", "Mo", "Mo", "Mo", "Mo"], "cell": [[9.4533, 0.0, 0.0], [0.0, 7.046074, 0.0], [0.0, -3.053299, 20.233088]], "positions": [[2.97455, 3.67257, 15.786642], [1.416075, 1.510333, 16.312832], [2.948282, -0.511654, 17.049286], [1.394126, 4.396851, 17.795585], [2.976353, 2.275668, 18.475925], [1.405422, 0.182167, 19.149417], [2.973783, -1.90423, 19.874699], [1.400259, 6.076474, 0.316617], [2.987048, 3.961339, 1.055431], [1.406393, 1.881563, 1.751061], [2.974842, -0.248126, 2.414268], [1.383952, 4.683705, 3.079378], [3.016707, 2.621045, 3.969762], [1.406828, 0.500903, 4.421803], [1.288734, -1.202417, 15.009328], [1.487748, 3.176116, 13.800925], [9.365285, 0.918552, 13.562246], [1.640617, -1.232864, 12.572301], [9.459036, 3.647999, 11.802785], [1.552853, 1.515417, 11.243108], [9.460519, -0.543797, 10.55318], [1.57547, 4.311022, 9.735009], [9.434882, 2.235782, 9.063903], [1.561762, 0.104955, 8.480298], [0.008232, 4.994883, 7.677292], [1.491845, 2.895136, 6.747813], [9.352612, 0.597149, 6.471465], [2.697583, 5.189281, 5.22866], [6.124098, 3.679187, 15.778938], [4.563602, 1.515534, 16.324879], [6.102448, -0.512504, 17.052474], [4.543735, 4.400309, 17.789375], [6.12975, 2.283981, 18.46728], [4.557081, 0.18828, 19.157255], [6.12601, -1.914453, 19.878814], [4.551577, 6.075251, 0.319149], [6.132548, 3.967508, 1.01875], [4.559832, 1.871691, 1.725683], [6.126704, -0.276645, 2.422252], [4.50582, 4.661765, 3.089009], [6.152282, 2.596126, 3.825076], [4.531406, 0.515554, 4.400944], [4.446818, -1.193577, 14.997824], [4.624825, 3.183387, 13.810586], [3.07242, 0.915458, 13.554674], [4.777103, -1.241162, 12.565584], [3.125395, 3.648291, 11.801638], [4.701449, 1.51212, 11.277917], [3.152704, -0.544213, 10.553127], [4.717373, 4.31562, 9.789569], [3.125853, 2.234627, 9.066239], [4.723228, 0.122667, 8.498591], [3.227849, 4.996062, 7.692294], [4.589794, 2.866797, 6.865896], [3.087697, 0.601569, 6.470728], [6.020412, 5.212298, 5.435793], [9.274915, 3.669814, 15.786512], [7.720348, 1.51398, 16.323558], [9.256834, -0.511869, 17.050646], [7.697861, 4.399036, 17.789937], [9.283065, 2.275011, 18.476512], [7.706256, 0.187517, 19.157376], [9.27812, -1.904589, 19.874789], [7.702074, 6.074458, 0.320103], [9.277766, 3.96075, 1.056538], [7.706117, 1.870386, 1.727025], [9.277027, -0.248137, 2.414071], [7.707846, 4.658611, 3.090989], [9.290066, 2.61854, 3.970943], [7.733742, 0.509006, 4.406054], [7.590387, -1.194905, 15.000235], [7.799654, 3.183156, 13.810459], [6.214185, 0.936268, 14.015519], [7.957905, -1.237601, 12.566842], [6.291348, 3.643238, 11.834984], [7.860696, 1.513243, 11.27813], [6.307078, -0.529317, 10.607242], [7.887651, 4.315359, 9.790203], [6.279963, 2.22005, 9.145465], [7.855784, 0.125054, 8.501859], [6.349219, 5.001393, 7.984891], [7.851379, 2.87427, 6.858811], [6.223415, 0.870601, 6.475465], [9.358863, 5.193674, 5.211053]]}, "relaxed_by_dft_angstrom": {"symbols": ["Mo", "Mo", "Mo", "Mo", "Mo", "Mo", "Mo", "Mo", "Mo", "Mo", "Mo", "Mo", "Mo", "Mo", "Mo", "Mo", "Mo", "Mo", "Mo", "Mo", "Mo", "Mo", "Mo", "Mo", "Mo", "Mo", "Mo", "Mo", "Mo", "Mo", "Mo", "Mo", "Mo", "Mo", "Mo", "Mo", "Mo", "Mo", "Mo", "Mo", "Mo", "Mo", "Mo", "Mo", "Mo", "Mo", "Mo", "Mo", "Mo", "Mo", "Mo", "Mo", "Mo", "Mo", "Mo", "Ca", "Mo", "Mo", "Mo", "Mo", "Mo", "Mo", "Mo", "Mo", "Mo", "Mo", "Mo", "Mo", "Mo", "Mo", "Mo", "Mo", "Mo", "Mo", "Mo", "Mo", "Mo", "Mo", "Mo", "Mo", "Mo", "Mo", "Mo", "Mo"], "cell": [[9.4533, 0.0, 0.0], [0.0, 7.046074, 0.0], [0.0, -3.053299, 20.233088]], "positions": [[2.944713, 3.6918, 15.776971], [1.387103, 1.535584, 16.309356], [2.929152, -0.496714, 17.04167], [1.369451, 4.405234, 17.78661], [2.957144, 2.284886, 18.477107], [1.389326, 0.192792, 19.149175], [2.961726, -1.897491, 19.867552], [1.388443, 6.086419, 0.319396], [2.977775, 3.962287, 1.063769], [1.401318, 1.876838, 1.752738], [2.974527, -0.24778, 2.410188], [1.398325, 4.680477, 3.083367], [3.02024, 2.62517, 3.9744], [1.427104, 0.495948, 4.420798], [1.246173, -1.186369, 15.01669], [1.47381, 3.154345, 13.783919], [9.370546, 0.902241, 13.593858], [1.701165, -1.25996, 12.58738], [9.472678, 3.629113, 11.787221], [1.568599, 1.476143, 11.245783], [9.489742, -0.559298, 10.545473], [1.586799, 4.283395, 9.754786], [9.447991, 2.211116, 9.048889], [1.564335, 0.077049, 8.470372], [0.009978, 4.98659, 7.673124], [1.514281, 2.915213, 6.758478], [9.369115, 0.630644, 6.457834], [2.729208, 5.227664, 5.251617], [6.099451, 3.717526, 15.761665], [4.537805, 1.544501, 16.320501], [6.079265, -0.491067, 17.047005], [4.517981, 4.406302, 17.782447], [6.106149, 2.299396, 18.461871], [4.540768, 0.196287, 19.158184], [6.113652, -1.906232, 19.867077], [4.53946, 6.08255, 0.322516], [6.122596, 3.971425, 1.016837], [4.554942, 1.871499, 1.724757], [6.13193, -0.272841, 2.419673], [4.517336, 4.661602, 3.091217], [6.14949, 2.599168, 3.820711], [4.554224, 0.519195, 4.403415], [4.393208, -1.190654, 15.009655], [4.607556, 3.156078, 13.797363], [3.077085, 0.898311, 13.585046], [4.851417, -1.269777, 12.594738], [3.142368, 3.625192, 11.788197], [4.712337, 1.477918, 11.271624], [3.180031, -0.561659, 10.557398], [4.731452, 4.296154, 9.796553], [3.14618, 2.206984, 9.065903], [4.735955, 0.091191, 8.476362], [3.188492, 4.985984, 7.730647], [4.613321, 2.888522, 6.87385], [3.104809, 0.650173, 6.463845], [6.028427, 5.255634, 5.446586], [9.250247, 3.69497, 15.772072], [7.687094, 1.543171, 16.3228], [9.228232, -0.492524, 17.045839], [7.674841, 4.404998, 17.786459], [9.259754, 2.286967, 18.477726], [7.68545, 0.196473, 19.157384], [9.267913, -1.897905, 19.866468], [7.689736, 6.081744, 0.322485], [9.267914, 3.963827, 1.065284], [7.697546, 1.868061, 1.726662], [9.28401, -0.247715, 2.404587], [7.708238, 4.655297, 3.094605], [9.298998, 2.607808, 3.962111], [7.754914, 0.497599, 4.412888], [7.56939, -1.195862, 15.025819], [7.788195, 3.137714, 13.799313], [6.205953, 0.910907, 14.041211], [8.021694, -1.262947, 12.579581], [6.306851, 3.609754, 11.831788], [7.882059, 1.476082, 11.268273], [6.336548, -0.548434, 10.623581], [7.896515, 4.289484, 9.793676], [6.296007, 2.19823, 9.147814], [7.846441, 0.093071, 8.481787], [6.329601, 4.992932, 8.00023], [7.871508, 2.918035, 6.852284], [6.249827, 0.981543, 6.452312], [9.377249, 5.218372, 5.178365]]}}, {"cell": "Σ5(210) tilt boundary with one Ca", "site": "in place of one Mo, 0.2 Å from site 4, 12 neighbours at 2.57–3.40 Å and the next at 3.71", "energy_from_the_grain_eV": -1.44, "k_mesh": [4, 5, 2], "energy_eV": -414111.93714935397, "stress_GPa": [[0.8104, -0.0177, 0.4784], [-0.0177, 0.8453, -0.5716], [0.4784, -0.5716, -2.9482]], "total_site_moment_bohr_magnetons": 0.0, "start_made_by": "relaxation in the learned potential PET-OMat", "start_angstrom": {"symbols": ["Mo", "Mo", "Mo", "Mo", "Mo", "Mo", "Mo", "Mo", "Mo", "Mo", "Mo", "Mo", "Mo", "Mo", "Mo", "Mo", "Mo", "Mo", "Mo", "Mo", "Mo", "Mo", "Mo", "Mo", "Ca", "Mo", "Mo", "Mo", "Mo", "Mo", "Mo", "Mo", "Mo", "Mo", "Mo", "Mo", "Mo", "Mo", "Mo", "Mo", "Mo", "Mo", "Mo", "Mo", "Mo", "Mo", "Mo", "Mo", "Mo", "Mo", "Mo", "Mo", "Mo", "Mo", "Mo", "Mo", "Mo", "Mo", "Mo", "Mo", "Mo", "Mo", "Mo", "Mo", "Mo", "Mo", "Mo", "Mo", "Mo", "Mo", "Mo", "Mo", "Mo", "Mo", "Mo", "Mo", "Mo", "Mo", "Mo", "Mo", "Mo", "Mo", "Mo", "Mo"], "cell": [[9.4533, 0.0, 0.0], [0.0, 7.046074, 0.0], [0.0, -3.053299, 20.233088]], "positions": [[2.994223, 3.572392, 15.836346], [1.435062, 1.416087, 16.313834], [2.976543, -0.636421, 17.098996], [1.414903, 4.272391, 17.832905], [2.997974, 2.135804, 18.490894], [1.424754, 0.041633, 19.1851], [2.996112, -2.071558, 19.912652], [1.420995, 5.900176, 0.354175], [3.005783, 3.79559, 1.067218], [1.425519, 1.689227, 1.761882], [2.991985, -0.430564, 2.454057], [1.413506, 4.479967, 3.152836], [3.016449, 2.423455, 3.922375], [1.40358, 0.274677, 4.489416], [1.341322, -1.207462, 15.0398], [1.482258, 3.338428, 13.824357], [9.360389, 1.076973, 13.597219], [1.579703, -1.035948, 12.62397], [9.414081, 3.86129, 11.844931], [1.524149, 1.720139, 11.29449], [9.420614, -0.339677, 10.582708], [1.561288, 4.528586, 9.827471], [9.402857, 2.45996, 9.139868], [1.566156, 0.402732, 8.56125], [0.005617, 5.199422, 7.552259], [1.570304, 2.987334, 6.133097], [9.358093, 0.970806, 6.498557], [2.880487, 5.127591, 5.294878], [6.137371, 3.572392, 15.836346], [4.584473, 1.413348, 16.319053], [6.12629, -0.636421, 17.098996], [4.565924, 4.272412, 17.837335], [6.146978, 2.135804, 18.490894], [4.573267, 0.044274, 19.19481], [6.140722, -2.071558, 19.912652], [4.568417, 5.896466, 0.365697], [6.140752, 3.79559, 1.067218], [4.572476, 1.691136, 1.77327], [6.139863, -0.430564, 2.454057], [4.551416, 4.476278, 3.202538], [6.152497, 2.423455, 3.922375], [4.565797, 0.266529, 4.491209], [4.490073, -1.205249, 15.037806], [4.631443, 3.322878, 13.830581], [3.059233, 1.082158, 13.612901], [4.732267, -1.042469, 12.616197], [3.108668, 3.844478, 11.807113], [4.676207, 1.721619, 11.265691], [3.122244, -0.329473, 10.59674], [4.693964, 4.52823, 9.792675], [3.087241, 2.460702, 9.046291], [4.687431, 0.359216, 8.54046], [3.246744, 5.217062, 7.784695], [4.633739, 3.052297, 6.818629], [3.052144, 0.723888, 6.489336], [6.099659, 5.127591, 5.294878], [9.292447, 3.573284, 15.839559], [7.733885, 1.416087, 16.313834], [9.278066, -0.632025, 17.094287], [7.716946, 4.272391, 17.832905], [9.299126, 2.135388, 18.488101], [7.72178, 0.041633, 19.1851], [9.295067, -2.069545, 19.893189], [7.71584, 5.900176, 0.354175], [9.299917, 3.79435, 1.047918], [7.719433, 1.689227, 1.761882], [9.292574, -0.419985, 2.413625], [7.689327, 4.479967, 3.152836], [9.311123, 2.398974, 3.852295], [7.728014, 0.274677, 4.489416], [7.638825, -1.207462, 15.0398], [7.780629, 3.338428, 13.824357], [6.208245, 1.082158, 13.612901], [7.884832, -1.035948, 12.62397], [6.266194, 3.844478, 11.807113], [7.828266, 1.720139, 11.29449], [6.265685, -0.329473, 10.59674], [7.82664, 4.528586, 9.827471], [6.265173, 2.460702, 9.046291], [7.808706, 0.402732, 8.56125], [6.21779, 5.217062, 7.784695], [7.697175, 2.987334, 6.133097], [6.210743, 0.723888, 6.489336], [9.216723, 5.122053, 5.009211]]}, "relaxed_by_dft_angstrom": {"symbols": ["Mo", "Mo", "Mo", "Mo", "Mo", "Mo", "Mo", "Mo", "Mo", "Mo", "Mo", "Mo", "Mo", "Mo", "Mo", "Mo", "Mo", "Mo", "Mo", "Mo", "Mo", "Mo", "Mo", "Mo", "Ca", "Mo", "Mo", "Mo", "Mo", "Mo", "Mo", "Mo", "Mo", "Mo", "Mo", "Mo", "Mo", "Mo", "Mo", "Mo", "Mo", "Mo", "Mo", "Mo", "Mo", "Mo", "Mo", "Mo", "Mo", "Mo", "Mo", "Mo", "Mo", "Mo", "Mo", "Mo", "Mo", "Mo", "Mo", "Mo", "Mo", "Mo", "Mo", "Mo", "Mo", "Mo", "Mo", "Mo", "Mo", "Mo", "Mo", "Mo", "Mo", "Mo", "Mo", "Mo", "Mo", "Mo", "Mo", "Mo", "Mo", "Mo", "Mo", "Mo"], "cell": [[9.4533, 0.0, 0.0], [0.0, 7.046074, 0.0], [0.0, -3.053299, 20.233088]], "positions": [[2.976848, 3.538254, 15.841965], [1.422672, 1.385017, 16.308443], [2.931253, -0.672064, 17.105493], [1.390016, 4.244083, 17.838042], [2.979757, 2.101513, 18.486918], [1.408934, 0.007324, 19.184534], [2.978795, -2.107593, 19.906625], [1.405959, 5.86624, 0.354944], [2.989258, 3.754748, 1.066163], [1.412781, 1.64162, 1.766474], [2.986656, -0.464584, 2.454853], [1.416438, 4.434468, 3.142395], [2.997151, 2.353422, 3.918512], [1.403986, 0.214177, 4.529466], [1.249951, -1.221183, 15.026433], [1.499833, 3.354774, 13.837324], [9.372843, 1.104227, 13.581533], [1.643425, -0.990087, 12.616953], [9.439054, 3.919065, 11.859908], [1.549471, 1.77514, 11.302144], [9.452913, -0.303268, 10.578512], [1.592945, 4.584888, 9.833209], [9.424097, 2.510818, 9.162278], [1.562723, 0.46094, 8.564541], [0.033311, 5.25146, 7.524123], [1.578877, 3.013633, 6.090209], [9.347899, 1.107408, 6.537514], [2.94451, 5.099704, 5.233196], [6.122133, 3.548108, 15.836871], [4.570705, 1.384687, 16.311091], [6.082739, -0.668623, 17.102498], [4.540009, 4.244148, 17.84327], [6.126594, 2.104241, 18.484554], [4.555459, 0.01195, 19.187185], [6.120448, -2.107578, 19.907829], [4.554796, 5.859579, 0.365672], [6.122396, 3.756138, 1.064678], [4.562423, 1.640265, 1.767447], [6.139548, -0.464835, 2.458887], [4.565961, 4.420056, 3.19144], [6.152553, 2.359507, 3.918336], [4.57536, 0.215054, 4.509017], [4.390122, -1.212976, 15.030898], [4.642265, 3.347979, 13.841848], [3.069749, 1.1044, 13.596128], [4.798423, -0.990646, 12.629354], [3.135947, 3.893971, 11.811676], [4.702396, 1.764906, 11.265029], [3.157521, -0.287079, 10.600644], [4.718102, 4.577435, 9.804237], [3.102318, 2.510321, 9.051349], [4.69323, 0.389133, 8.552304], [3.269797, 5.269308, 7.75516], [4.653323, 3.122203, 6.851503], [3.048521, 0.758337, 6.512103], [6.129912, 5.116401, 5.279955], [9.276222, 3.541076, 15.846263], [7.720075, 1.390578, 16.304757], [9.236336, -0.663174, 17.097128], [7.692337, 4.246143, 17.836986], [9.278962, 2.103061, 18.486401], [7.702493, 0.009502, 19.185097], [9.275556, -2.104946, 19.884958], [7.701531, 5.867232, 0.355916], [9.281493, 3.758023, 1.041507], [7.70781, 1.644628, 1.767798], [9.288236, -0.449315, 2.407959], [7.708423, 4.436458, 3.143639], [9.300111, 2.335123, 3.839427], [7.743941, 0.21474, 4.529455], [7.55566, -1.206957, 15.036306], [7.791925, 3.368438, 13.8374], [6.221819, 1.114882, 13.610503], [7.942816, -0.989949, 12.619404], [6.291958, 3.891975, 11.814629], [7.858593, 1.773499, 11.299997], [6.298774, -0.280749, 10.60672], [7.851319, 4.585404, 9.83717], [6.278866, 2.501071, 9.058569], [7.817093, 0.447565, 8.555681], [6.233035, 5.276084, 7.815294], [7.669053, 3.049009, 6.080101], [6.192761, 0.774674, 6.507989], [9.268871, 5.109765, 4.967109]]}}], "run_times": ["r²SCAN equation of state in the DFT code (1 atoms): 13 s on 16 vCPUs (Intel Xeon).", "vibrations with the learned potential PET-OMat (128 atoms): 84 s on 16 vCPUs (AMD EPYC).", "search for sites, and vibrations, with the learned potential PET-OMat, 4 runs (84 to 128 atoms): 116 to 264 s each on 16 vCPUs (AMD EPYC).", "r²SCAN relaxation, 10 runs (84 to 128 atoms): 46 to 791 s each on 16 vCPUs (AMD EPYC, Intel Xeon).", "search for the boundary's structure with the learned potential PET-OMat, 3 runs (84 to 108 atoms): 34 to 50 s each on 16 vCPUs (AMD EPYC).", "r²SCAN relaxation, 3 runs (96 atoms): 144 to 437 s each on 60 vCPUs (AMD EPYC)."]}